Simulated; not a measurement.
{"series": "Added H atoms in amorphous In–Ga–Zn oxides in which Zn is 1/4 of the cations", "what_changes": "how much of the rest is Ga, in place of In, and the rate of cooling where the members' names differ in it", "about": "These values are gathered from the members' own records, and the series may have further members that aren't given here. A pair of members is compared in the methods that have both. The methods disagree on it if two put it in opposite orders, each by more than any stated margin, and it's otherwise too close to tell if one is within that margin. Signs are counted likewise. A percentage is null where the mean size is within the margin. Agreement between methods doesn't show that they're right.", "quantities": [{"quantity": "the share of sites that aren't at charge +1 with the Fermi level at the conduction edge, before any hop, in %", "methods_and_checks": ["Plane-wave PAW DFT, in periodic amorphous cells of about 72 metal atoms that a learned potential quenched and r²SCAN relaxed. r²SCAN found the structures, and the hybrids are single points there. DD-PBE0 has 1/ε∞ of exact exchange, and HISS is a double range-separated hybrid. \"HSE06, relaxed\" is no single point, but has each structure converged again in HSE06. At each charge DFT relaxed starting structures about the site, and for a full shell that stayed there a learned potential proposed more. The lowest form at the site was taken, which needn't be the lowest in the cell. Where hops were searched, it then settled, step by step, into any lower minimum that it reaches with its electrons kept, either over less than 0.2 eV or, if that minimum is no hop away, by a way no higher than its lowest hop. Values are for the settled form unless they say otherwise. H was searched throughout one sphere, of radius 3.5 Å about an O, so its forms lie at different places. At +1 it's a hydroxyl. At −1 it was searched as H⁻ on metal, and separately as a hydroxyl beside two electrons that metals trap within 4.2 Å of the H, and a level takes the lower of those in each method unless it says otherwise. That second search mostly began by drawing two metals together as the O between them made way. It had no learned potential, hops or settling, so how fast its form arises is unknown, and charge 0 wasn't started from it. A formation energy has the Fermi level at the conduction edge, counts O from ½O₂ and H from ½H₂ at rest, and has Kumagai and Oba's correction for a charge's images. A level (q/q′) is the Fermi level at which those charges tie. Levels are counted from the same method's conduction edge in the perfect cell, with its atoms at rest, so a negative one is in the gap and a positive one in the band. A site that traps nothing in r²SCAN counts as a donor in the hybrids too, in which no search was made. From each method's conduction edge, 29 levels lay on average 0.57 eV higher in r²SCAN than in the RPA with G₀W₀'s edge, and 0.40 higher in HSE06 (19 and 14% of G₀W₀'s gap). DD-PBE0's and HISS's differed from the RPA's by 2 and 5% of it (root mean squares), though their gaps are 17% wider. In a larger sample r²SCAN's offset from the RPA was about 60% greater in Ga₂O₃ than in In-rich films, and HSE06's 35% (from seven and eight levels), so both probably understate a fall in levels with Ga. Shallow forms may ionise in a larger cell, and are commonest in films with little Ga. We found no measured thermodynamic level or formation energy of this defect in an amorphous film, so those and their trends with composition are unchecked. r²SCAN and HSE06 make H a shallow donor in crystalline ZnO, In₂O₃ and β-Ga₂O₃, as H or muonium is observed to be, while DD-PBE0 and HISS put its (+1/−1) level 0.3 eV under β-Ga₂O₃'s conduction edge. In dense amorphous InGaZnO₄ each method makes the lowest H⁺ stabler than the lowest H⁻ up to the conduction edge, in all eight cells, and in HSE06 no neutral atom was stable at any of 58 sites, as measured carriers and muons imply. A hydroxyl beside two trapped electrons, which was searched after that check, is stabler than the cell's lowest H⁺ at the edge in one of them in DD-PBE0 and HISS, and in none in r²SCAN or HSE06. With no bar set, H⁻'s filled level there (at the 50 or so sites where it stood out from the valence band) was on average 27% shallower in HSE06 than a measured state that grows with H but may be OH's, and 3 to 6% deeper in HISS and DD-PBE0. Five of hydrogen's harmonic wavenumbers in crystalline ZnO and In₂O₃ were 5.3% from measured ones in r²SCAN (root mean square, with the stretches' anharmonicity taken out), which just misses our bar of 5%. HSE06's gap of amorphous InGaZnO₄ is 21% under measured ones, and DD-PBE0's and HISS's are 8 to 9% over."], "members": [{"member": "In:Ga:Zn = 2:1:1, cooled at 10 K/ps", "note": "Of 32 sites.", "r²SCAN": 0.0, "HSE06": 0.0, "DD-PBE0": 9.0, "HISS": 6.0}, {"member": "In:Ga:Zn = 1:2:1, cooled at 10 K/ps", "note": "Of 32 sites.", "r²SCAN": 0.0, "HSE06": 6.0, "DD-PBE0": 44.0, "HISS": 16.0}], "agreement": {"margin": 12.0, "all methods": {"on_each_member's_sign": {"agree": 0, "disagree": 0, "too_close_to_tell": 2}, "on_each_pair's_order": {"agree": 0, "disagree": 0, "too_close_to_tell": 1}}, "HSE06 against r²SCAN": {"on_each_member's_sign": {"agree": 0, "disagree": 0, "too_close_to_tell": 2}, "on_each_pair's_order": {"agree": 0, "disagree": 0, "too_close_to_tell": 1}, "mean_difference": 3.0, "mean_absolute_difference_as_percent_of_the_mean_size": null, "mean_absolute_difference_in_changes_between_members_as_percent_of_their_mean_size": null}, "DD-PBE0 against r²SCAN": {"on_each_member's_sign": {"agree": 0, "disagree": 0, "too_close_to_tell": 2}, "on_each_pair's_order": {"agree": 0, "disagree": 0, "too_close_to_tell": 1}, "mean_difference": 26.5, "mean_absolute_difference_as_percent_of_the_mean_size": null, "mean_absolute_difference_in_changes_between_members_as_percent_of_their_mean_size": null}, "HISS against r²SCAN": {"on_each_member's_sign": {"agree": 0, "disagree": 0, "too_close_to_tell": 2}, "on_each_pair's_order": {"agree": 0, "disagree": 0, "too_close_to_tell": 1}, "mean_difference": 11.0, "mean_absolute_difference_as_percent_of_the_mean_size": null, "mean_absolute_difference_in_changes_between_members_as_percent_of_their_mean_size": null}}}, {"quantity": "the mean over sites of the level (+1/−1) from the conduction edge, in eV", "methods_and_checks": ["Plane-wave PAW DFT, in periodic amorphous cells of about 72 metal atoms that a learned potential quenched and r²SCAN relaxed. r²SCAN found the structures, and the hybrids are single points there. DD-PBE0 has 1/ε∞ of exact exchange, and HISS is a double range-separated hybrid. \"HSE06, relaxed\" is no single point, but has each structure converged again in HSE06. At each charge DFT relaxed starting structures about the site, and for a full shell that stayed there a learned potential proposed more. The lowest form at the site was taken, which needn't be the lowest in the cell. Where hops were searched, it then settled, step by step, into any lower minimum that it reaches with its electrons kept, either over less than 0.2 eV or, if that minimum is no hop away, by a way no higher than its lowest hop. Values are for the settled form unless they say otherwise. H was searched throughout one sphere, of radius 3.5 Å about an O, so its forms lie at different places. At +1 it's a hydroxyl. At −1 it was searched as H⁻ on metal, and separately as a hydroxyl beside two electrons that metals trap within 4.2 Å of the H, and a level takes the lower of those in each method unless it says otherwise. That second search mostly began by drawing two metals together as the O between them made way. It had no learned potential, hops or settling, so how fast its form arises is unknown, and charge 0 wasn't started from it. A formation energy has the Fermi level at the conduction edge, counts O from ½O₂ and H from ½H₂ at rest, and has Kumagai and Oba's correction for a charge's images. A level (q/q′) is the Fermi level at which those charges tie. Levels are counted from the same method's conduction edge in the perfect cell, with its atoms at rest, so a negative one is in the gap and a positive one in the band. A site that has no such form, as one that traps nothing, has no value. Two sites of a cell that give the same values, as where they lead to one form, count once. The methods share their sites, so they can agree on a difference that is only the sites' scatter, and the margin is only about one standard error of a difference. From each method's conduction edge, 29 levels lay on average 0.57 eV higher in r²SCAN than in the RPA with G₀W₀'s edge, and 0.40 higher in HSE06 (19 and 14% of G₀W₀'s gap). DD-PBE0's and HISS's differed from the RPA's by 2 and 5% of it (root mean squares), though their gaps are 17% wider. In a larger sample r²SCAN's offset from the RPA was about 60% greater in Ga₂O₃ than in In-rich films, and HSE06's 35% (from seven and eight levels), so both probably understate a fall in levels with Ga. Shallow forms may ionise in a larger cell, and are commonest in films with little Ga. We found no measured thermodynamic level or formation energy of this defect in an amorphous film, so those and their trends with composition are unchecked. r²SCAN and HSE06 make H a shallow donor in crystalline ZnO, In₂O₃ and β-Ga₂O₃, as H or muonium is observed to be, while DD-PBE0 and HISS put its (+1/−1) level 0.3 eV under β-Ga₂O₃'s conduction edge. In dense amorphous InGaZnO₄ each method makes the lowest H⁺ stabler than the lowest H⁻ up to the conduction edge, in all eight cells, and in HSE06 no neutral atom was stable at any of 58 sites, as measured carriers and muons imply. A hydroxyl beside two trapped electrons, which was searched after that check, is stabler than the cell's lowest H⁺ at the edge in one of them in DD-PBE0 and HISS, and in none in r²SCAN or HSE06. With no bar set, H⁻'s filled level there (at the 50 or so sites where it stood out from the valence band) was on average 27% shallower in HSE06 than a measured state that grows with H but may be OH's, and 3 to 6% deeper in HISS and DD-PBE0. Five of hydrogen's harmonic wavenumbers in crystalline ZnO and In₂O₃ were 5.3% from measured ones in r²SCAN (root mean square, with the stretches' anharmonicity taken out), which just misses our bar of 5%. HSE06's gap of amorphous InGaZnO₄ is 21% under measured ones, and DD-PBE0's and HISS's are 8 to 9% over."], "members": [{"member": "In:Ga:Zn = 2:1:1, cooled at 10 K/ps", "note": "Over 26 of 32 sites, with a standard error of about 0.05. At 16 of those 26 sites it rests on a form that is shallow in r²SCAN, with a filled level over the conduction edge or within 0.3 eV of it, and half or more of such forms ionised in a larger cell.", "r²SCAN": 0.93, "HSE06": 0.77, "DD-PBE0": 0.41, "HISS": 0.49, "HSE06, relaxed": 0.72}, {"member": "In:Ga:Zn = 1:2:1, cooled at 10 K/ps", "note": "Over 32 of 32 sites, with a standard error of about 0.04. At 8 of those 32 sites it rests on a form that is shallow in r²SCAN, with a filled level over the conduction edge or within 0.3 eV of it, and half or more of such forms ionised in a larger cell.", "r²SCAN": 0.7, "HSE06": 0.5, "DD-PBE0": 0.07, "HISS": 0.19, "HSE06, relaxed": 0.46}], "agreement": {"margin": 0.07, "all methods": {"on_each_member's_sign": {"agree": 1, "disagree": 0, "too_close_to_tell": 1}, "on_each_pair's_order": {"agree": 1, "disagree": 0}}, "HSE06 against r²SCAN": {"on_each_member's_sign": {"agree": 2, "disagree": 0}, "on_each_pair's_order": {"agree": 1, "disagree": 0}, "mean_difference": -0.18, "mean_absolute_difference_as_percent_of_the_mean_size": 22.1, "mean_absolute_difference_in_changes_between_members_as_percent_of_their_mean_size": 17.4}, "DD-PBE0 against r²SCAN": {"on_each_member's_sign": {"agree": 1, "disagree": 0, "too_close_to_tell": 1}, "on_each_pair's_order": {"agree": 1, "disagree": 0}, "mean_difference": -0.575, "mean_absolute_difference_as_percent_of_the_mean_size": 70.6, "mean_absolute_difference_in_changes_between_members_as_percent_of_their_mean_size": 47.8}, "HISS against r²SCAN": {"on_each_member's_sign": {"agree": 2, "disagree": 0}, "on_each_pair's_order": {"agree": 1, "disagree": 0}, "mean_difference": -0.475, "mean_absolute_difference_as_percent_of_the_mean_size": 58.3, "mean_absolute_difference_in_changes_between_members_as_percent_of_their_mean_size": 30.4}, "HSE06, relaxed against r²SCAN": {"on_each_member's_sign": {"agree": 2, "disagree": 0}, "on_each_pair's_order": {"agree": 1, "disagree": 0}, "mean_difference": -0.225, "mean_absolute_difference_as_percent_of_the_mean_size": 27.6, "mean_absolute_difference_in_changes_between_members_as_percent_of_their_mean_size": 13.0}}}, {"quantity": "the mean over sites of the level (+1/−1) from the conduction edge once each charge has made the most downhill of its lowest few hops, if any, in eV", "methods_and_checks": ["Plane-wave PAW DFT, in periodic amorphous cells of about 72 metal atoms that a learned potential quenched and r²SCAN relaxed. r²SCAN found the structures, and the hybrids are single points there. DD-PBE0 has 1/ε∞ of exact exchange, and HISS is a double range-separated hybrid. \"HSE06, relaxed\" is no single point, but has each structure converged again in HSE06. At each charge DFT relaxed starting structures about the site, and for a full shell that stayed there a learned potential proposed more. The lowest form at the site was taken, which needn't be the lowest in the cell. Where hops were searched, it then settled, step by step, into any lower minimum that it reaches with its electrons kept, either over less than 0.2 eV or, if that minimum is no hop away, by a way no higher than its lowest hop. Values are for the settled form unless they say otherwise. H was searched throughout one sphere, of radius 3.5 Å about an O, so its forms lie at different places. At +1 it's a hydroxyl. At −1 it was searched as H⁻ on metal, and separately as a hydroxyl beside two electrons that metals trap within 4.2 Å of the H, and a level takes the lower of those in each method unless it says otherwise. That second search mostly began by drawing two metals together as the O between them made way. It had no learned potential, hops or settling, so how fast its form arises is unknown, and charge 0 wasn't started from it. A formation energy has the Fermi level at the conduction edge, counts O from ½O₂ and H from ½H₂ at rest, and has Kumagai and Oba's correction for a charge's images. A level (q/q′) is the Fermi level at which those charges tie. Levels are counted from the same method's conduction edge in the perfect cell, with its atoms at rest, so a negative one is in the gap and a positive one in the band. A site that has no such form, as one that traps nothing, has no value. Two sites of a cell that give the same values, as where they lead to one form, count once. The methods share their sites, so they can agree on a difference that is only the sites' scatter, and the margin is only about one standard error of a difference. From each method's conduction edge, 29 levels lay on average 0.57 eV higher in r²SCAN than in the RPA with G₀W₀'s edge, and 0.40 higher in HSE06 (19 and 14% of G₀W₀'s gap). DD-PBE0's and HISS's differed from the RPA's by 2 and 5% of it (root mean squares), though their gaps are 17% wider. In a larger sample r²SCAN's offset from the RPA was about 60% greater in Ga₂O₃ than in In-rich films, and HSE06's 35% (from seven and eight levels), so both probably understate a fall in levels with Ga. Shallow forms may ionise in a larger cell, and are commonest in films with little Ga. We found no measured thermodynamic level or formation energy of this defect in an amorphous film, so those and their trends with composition are unchecked. r²SCAN and HSE06 make H a shallow donor in crystalline ZnO, In₂O₃ and β-Ga₂O₃, as H or muonium is observed to be, while DD-PBE0 and HISS put its (+1/−1) level 0.3 eV under β-Ga₂O₃'s conduction edge. In dense amorphous InGaZnO₄ each method makes the lowest H⁺ stabler than the lowest H⁻ up to the conduction edge, in all eight cells, and in HSE06 no neutral atom was stable at any of 58 sites, as measured carriers and muons imply. A hydroxyl beside two trapped electrons, which was searched after that check, is stabler than the cell's lowest H⁺ at the edge in one of them in DD-PBE0 and HISS, and in none in r²SCAN or HSE06. With no bar set, H⁻'s filled level there (at the 50 or so sites where it stood out from the valence band) was on average 27% shallower in HSE06 than a measured state that grows with H but may be OH's, and 3 to 6% deeper in HISS and DD-PBE0. Five of hydrogen's harmonic wavenumbers in crystalline ZnO and In₂O₃ were 5.3% from measured ones in r²SCAN (root mean square, with the stretches' anharmonicity taken out), which just misses our bar of 5%. HSE06's gap of amorphous InGaZnO₄ is 21% under measured ones, and DD-PBE0's and HISS's are 8 to 9% over."], "members": [{"member": "In:Ga:Zn = 2:1:1, cooled at 10 K/ps", "note": "Over 28 of 32 sites, with a standard error of about 0.05. At 17 of those 28 sites it rests on a form that is shallow in r²SCAN, with a filled level over the conduction edge or within 0.3 eV of it, and half or more of such forms ionised in a larger cell.", "r²SCAN": 0.95, "HSE06": 0.79, "DD-PBE0": 0.44, "HISS": 0.51, "HSE06, relaxed": 0.75}, {"member": "In:Ga:Zn = 1:2:1, cooled at 10 K/ps", "note": "Over 32 of 32 sites, with a standard error of about 0.04. At 8 of those 32 sites it rests on a form that is shallow in r²SCAN, with a filled level over the conduction edge or within 0.3 eV of it, and half or more of such forms ionised in a larger cell.", "r²SCAN": 0.71, "HSE06": 0.51, "DD-PBE0": 0.08, "HISS": 0.2, "HSE06, relaxed": 0.47}], "agreement": {"margin": 0.07, "all methods": {"on_each_member's_sign": {"agree": 2, "disagree": 0}, "on_each_pair's_order": {"agree": 1, "disagree": 0}}, "HSE06 against r²SCAN": {"on_each_member's_sign": {"agree": 2, "disagree": 0}, "on_each_pair's_order": {"agree": 1, "disagree": 0}, "mean_difference": -0.18, "mean_absolute_difference_as_percent_of_the_mean_size": 21.7, "mean_absolute_difference_in_changes_between_members_as_percent_of_their_mean_size": 16.7}, "DD-PBE0 against r²SCAN": {"on_each_member's_sign": {"agree": 2, "disagree": 0}, "on_each_pair's_order": {"agree": 1, "disagree": 0}, "mean_difference": -0.57, "mean_absolute_difference_as_percent_of_the_mean_size": 68.7, "mean_absolute_difference_in_changes_between_members_as_percent_of_their_mean_size": 50.0}, "HISS against r²SCAN": {"on_each_member's_sign": {"agree": 2, "disagree": 0}, "on_each_pair's_order": {"agree": 1, "disagree": 0}, "mean_difference": -0.475, "mean_absolute_difference_as_percent_of_the_mean_size": 57.2, "mean_absolute_difference_in_changes_between_members_as_percent_of_their_mean_size": 29.2}, "HSE06, relaxed against r²SCAN": {"on_each_member's_sign": {"agree": 2, "disagree": 0}, "on_each_pair's_order": {"agree": 1, "disagree": 0}, "mean_difference": -0.22, "mean_absolute_difference_as_percent_of_the_mean_size": 26.5, "mean_absolute_difference_in_changes_between_members_as_percent_of_their_mean_size": 16.7}}}, {"quantity": "the mean over sites of the formation energy at charge +1, in eV", "methods_and_checks": ["Plane-wave PAW DFT, in periodic amorphous cells of about 72 metal atoms that a learned potential quenched and r²SCAN relaxed. r²SCAN found the structures, and the hybrids are single points there. DD-PBE0 has 1/ε∞ of exact exchange, and HISS is a double range-separated hybrid. \"HSE06, relaxed\" is no single point, but has each structure converged again in HSE06. At each charge DFT relaxed starting structures about the site, and for a full shell that stayed there a learned potential proposed more. The lowest form at the site was taken, which needn't be the lowest in the cell. Where hops were searched, it then settled, step by step, into any lower minimum that it reaches with its electrons kept, either over less than 0.2 eV or, if that minimum is no hop away, by a way no higher than its lowest hop. Values are for the settled form unless they say otherwise. H was searched throughout one sphere, of radius 3.5 Å about an O, so its forms lie at different places. At +1 it's a hydroxyl. At −1 it was searched as H⁻ on metal, and separately as a hydroxyl beside two electrons that metals trap within 4.2 Å of the H, and a level takes the lower of those in each method unless it says otherwise. That second search mostly began by drawing two metals together as the O between them made way. It had no learned potential, hops or settling, so how fast its form arises is unknown, and charge 0 wasn't started from it. A formation energy has the Fermi level at the conduction edge, counts O from ½O₂ and H from ½H₂ at rest, and has Kumagai and Oba's correction for a charge's images. A level (q/q′) is the Fermi level at which those charges tie. Levels are counted from the same method's conduction edge in the perfect cell, with its atoms at rest, so a negative one is in the gap and a positive one in the band. A site that has no such form, as one that traps nothing, has no value. Two sites of a cell that give the same values, as where they lead to one form, count once. The methods share their sites, so they can agree on a difference that is only the sites' scatter, and the margin is only about one standard error of a difference. From each method's conduction edge, 29 levels lay on average 0.57 eV higher in r²SCAN than in the RPA with G₀W₀'s edge, and 0.40 higher in HSE06 (19 and 14% of G₀W₀'s gap). DD-PBE0's and HISS's differed from the RPA's by 2 and 5% of it (root mean squares), though their gaps are 17% wider. In a larger sample r²SCAN's offset from the RPA was about 60% greater in Ga₂O₃ than in In-rich films, and HSE06's 35% (from seven and eight levels), so both probably understate a fall in levels with Ga. Shallow forms may ionise in a larger cell, and are commonest in films with little Ga. We found no measured thermodynamic level or formation energy of this defect in an amorphous film, so those and their trends with composition are unchecked. r²SCAN and HSE06 make H a shallow donor in crystalline ZnO, In₂O₃ and β-Ga₂O₃, as H or muonium is observed to be, while DD-PBE0 and HISS put its (+1/−1) level 0.3 eV under β-Ga₂O₃'s conduction edge. In dense amorphous InGaZnO₄ each method makes the lowest H⁺ stabler than the lowest H⁻ up to the conduction edge, in all eight cells, and in HSE06 no neutral atom was stable at any of 58 sites, as measured carriers and muons imply. A hydroxyl beside two trapped electrons, which was searched after that check, is stabler than the cell's lowest H⁺ at the edge in one of them in DD-PBE0 and HISS, and in none in r²SCAN or HSE06. With no bar set, H⁻'s filled level there (at the 50 or so sites where it stood out from the valence band) was on average 27% shallower in HSE06 than a measured state that grows with H but may be OH's, and 3 to 6% deeper in HISS and DD-PBE0. Five of hydrogen's harmonic wavenumbers in crystalline ZnO and In₂O₃ were 5.3% from measured ones in r²SCAN (root mean square, with the stretches' anharmonicity taken out), which just misses our bar of 5%. HSE06's gap of amorphous InGaZnO₄ is 21% under measured ones, and DD-PBE0's and HISS's are 8 to 9% over."], "members": [{"member": "In:Ga:Zn = 2:1:1, cooled at 10 K/ps", "note": "Over 31 of 32 sites, with a standard error of about 0.04.", "r²SCAN": -0.99, "HSE06": -0.82, "DD-PBE0": -0.46, "HISS": -0.48, "HSE06, relaxed": -0.78}, {"member": "In:Ga:Zn = 1:2:1, cooled at 10 K/ps", "note": "Over 30 of 32 sites, with a standard error of about 0.05.", "r²SCAN": -0.69, "HSE06": -0.49, "DD-PBE0": -0.06, "HISS": -0.16, "HSE06, relaxed": -0.46}], "agreement": {"margin": 0.07, "all methods": {"on_each_member's_sign": {"agree": 1, "disagree": 0, "too_close_to_tell": 1}, "on_each_pair's_order": {"agree": 1, "disagree": 0}}, "HSE06 against r²SCAN": {"on_each_member's_sign": {"agree": 2, "disagree": 0}, "on_each_pair's_order": {"agree": 1, "disagree": 0}, "mean_difference": 0.185, "mean_absolute_difference_as_percent_of_the_mean_size": 22.0, "mean_absolute_difference_in_changes_between_members_as_percent_of_their_mean_size": 10.0}, "DD-PBE0 against r²SCAN": {"on_each_member's_sign": {"agree": 1, "disagree": 0, "too_close_to_tell": 1}, "on_each_pair's_order": {"agree": 1, "disagree": 0}, "mean_difference": 0.58, "mean_absolute_difference_as_percent_of_the_mean_size": 69.0, "mean_absolute_difference_in_changes_between_members_as_percent_of_their_mean_size": 33.3}, "HISS against r²SCAN": {"on_each_member's_sign": {"agree": 2, "disagree": 0}, "on_each_pair's_order": {"agree": 1, "disagree": 0}, "mean_difference": 0.52, "mean_absolute_difference_as_percent_of_the_mean_size": 61.9, "mean_absolute_difference_in_changes_between_members_as_percent_of_their_mean_size": 6.7}, "HSE06, relaxed against r²SCAN": {"on_each_member's_sign": {"agree": 2, "disagree": 0}, "on_each_pair's_order": {"agree": 1, "disagree": 0}, "mean_difference": 0.22, "mean_absolute_difference_as_percent_of_the_mean_size": 26.2, "mean_absolute_difference_in_changes_between_members_as_percent_of_their_mean_size": 6.7}}}, {"quantity": "the mean over sites of the formation energy at charge −1, in eV", "methods_and_checks": ["Plane-wave PAW DFT, in periodic amorphous cells of about 72 metal atoms that a learned potential quenched and r²SCAN relaxed. r²SCAN found the structures, and the hybrids are single points there. DD-PBE0 has 1/ε∞ of exact exchange, and HISS is a double range-separated hybrid. \"HSE06, relaxed\" is no single point, but has each structure converged again in HSE06. At each charge DFT relaxed starting structures about the site, and for a full shell that stayed there a learned potential proposed more. The lowest form at the site was taken, which needn't be the lowest in the cell. Where hops were searched, it then settled, step by step, into any lower minimum that it reaches with its electrons kept, either over less than 0.2 eV or, if that minimum is no hop away, by a way no higher than its lowest hop. Values are for the settled form unless they say otherwise. H was searched throughout one sphere, of radius 3.5 Å about an O, so its forms lie at different places. At +1 it's a hydroxyl. At −1 it was searched as H⁻ on metal, and separately as a hydroxyl beside two electrons that metals trap within 4.2 Å of the H, and a level takes the lower of those in each method unless it says otherwise. That second search mostly began by drawing two metals together as the O between them made way. It had no learned potential, hops or settling, so how fast its form arises is unknown, and charge 0 wasn't started from it. A formation energy has the Fermi level at the conduction edge, counts O from ½O₂ and H from ½H₂ at rest, and has Kumagai and Oba's correction for a charge's images. A level (q/q′) is the Fermi level at which those charges tie. Levels are counted from the same method's conduction edge in the perfect cell, with its atoms at rest, so a negative one is in the gap and a positive one in the band. A site that has no such form, as one that traps nothing, has no value. Two sites of a cell that give the same values, as where they lead to one form, count once. The methods share their sites, so they can agree on a difference that is only the sites' scatter, and the margin is only about one standard error of a difference. From each method's conduction edge, 29 levels lay on average 0.57 eV higher in r²SCAN than in the RPA with G₀W₀'s edge, and 0.40 higher in HSE06 (19 and 14% of G₀W₀'s gap). DD-PBE0's and HISS's differed from the RPA's by 2 and 5% of it (root mean squares), though their gaps are 17% wider. In a larger sample r²SCAN's offset from the RPA was about 60% greater in Ga₂O₃ than in In-rich films, and HSE06's 35% (from seven and eight levels), so both probably understate a fall in levels with Ga. Shallow forms may ionise in a larger cell, and are commonest in films with little Ga. We found no measured thermodynamic level or formation energy of this defect in an amorphous film, so those and their trends with composition are unchecked. r²SCAN and HSE06 make H a shallow donor in crystalline ZnO, In₂O₃ and β-Ga₂O₃, as H or muonium is observed to be, while DD-PBE0 and HISS put its (+1/−1) level 0.3 eV under β-Ga₂O₃'s conduction edge. In dense amorphous InGaZnO₄ each method makes the lowest H⁺ stabler than the lowest H⁻ up to the conduction edge, in all eight cells, and in HSE06 no neutral atom was stable at any of 58 sites, as measured carriers and muons imply. A hydroxyl beside two trapped electrons, which was searched after that check, is stabler than the cell's lowest H⁺ at the edge in one of them in DD-PBE0 and HISS, and in none in r²SCAN or HSE06. With no bar set, H⁻'s filled level there (at the 50 or so sites where it stood out from the valence band) was on average 27% shallower in HSE06 than a measured state that grows with H but may be OH's, and 3 to 6% deeper in HISS and DD-PBE0. Five of hydrogen's harmonic wavenumbers in crystalline ZnO and In₂O₃ were 5.3% from measured ones in r²SCAN (root mean square, with the stretches' anharmonicity taken out), which just misses our bar of 5%. HSE06's gap of amorphous InGaZnO₄ is 21% under measured ones, and DD-PBE0's and HISS's are 8 to 9% over."], "members": [{"member": "In:Ga:Zn = 2:1:1, cooled at 10 K/ps", "note": "Over 27 of 32 sites, with a standard error of about 0.08. At 16 of those 27 sites it rests on a form that is shallow in r²SCAN, with a filled level over the conduction edge or within 0.3 eV of it, and half or more of such forms ionised in a larger cell.", "r²SCAN": 0.88, "HSE06": 0.73, "DD-PBE0": 0.38, "HISS": 0.52, "HSE06, relaxed": 0.68}, {"member": "In:Ga:Zn = 1:2:1, cooled at 10 K/ps", "note": "Over 32 of 32 sites, with a standard error of about 0.07. At 8 of those 32 sites it rests on a form that is shallow in r²SCAN, with a filled level over the conduction edge or within 0.3 eV of it, and half or more of such forms ionised in a larger cell.", "r²SCAN": 0.69, "HSE06": 0.49, "DD-PBE0": 0.06, "HISS": 0.21, "HSE06, relaxed": 0.45}], "agreement": {"margin": 0.12, "all methods": {"on_each_member's_sign": {"agree": 1, "disagree": 0, "too_close_to_tell": 1}, "on_each_pair's_order": {"agree": 1, "disagree": 0}}, "HSE06 against r²SCAN": {"on_each_member's_sign": {"agree": 2, "disagree": 0}, "on_each_pair's_order": {"agree": 1, "disagree": 0}, "mean_difference": -0.175, "mean_absolute_difference_as_percent_of_the_mean_size": 22.3, "mean_absolute_difference_in_changes_between_members_as_percent_of_their_mean_size": 26.3}, "DD-PBE0 against r²SCAN": {"on_each_member's_sign": {"agree": 1, "disagree": 0, "too_close_to_tell": 1}, "on_each_pair's_order": {"agree": 1, "disagree": 0}, "mean_difference": -0.565, "mean_absolute_difference_as_percent_of_the_mean_size": 72.0, "mean_absolute_difference_in_changes_between_members_as_percent_of_their_mean_size": 68.4}, "HISS against r²SCAN": {"on_each_member's_sign": {"agree": 2, "disagree": 0}, "on_each_pair's_order": {"agree": 1, "disagree": 0}, "mean_difference": -0.42, "mean_absolute_difference_as_percent_of_the_mean_size": 53.5, "mean_absolute_difference_in_changes_between_members_as_percent_of_their_mean_size": 63.2}, "HSE06, relaxed against r²SCAN": {"on_each_member's_sign": {"agree": 2, "disagree": 0}, "on_each_pair's_order": {"agree": 1, "disagree": 0}, "mean_difference": -0.22, "mean_absolute_difference_as_percent_of_the_mean_size": 28.0, "mean_absolute_difference_in_changes_between_members_as_percent_of_their_mean_size": 21.1}}}, {"quantity": "the mean over sites of the trapped electrons' Kohn–Sham level, where it's the highest filled one, at charge −1, from the conduction edge, in eV", "methods_and_checks": ["Plane-wave PAW DFT, in periodic amorphous cells of about 72 metal atoms that a learned potential quenched and r²SCAN relaxed. r²SCAN found the structures, and the hybrids are single points there. DD-PBE0 has 1/ε∞ of exact exchange, and HISS is a double range-separated hybrid. \"HSE06, relaxed\" is no single point, but has each structure converged again in HSE06. At each charge DFT relaxed starting structures about the site, and for a full shell that stayed there a learned potential proposed more. The lowest form at the site was taken, which needn't be the lowest in the cell. Where hops were searched, it then settled, step by step, into any lower minimum that it reaches with its electrons kept, either over less than 0.2 eV or, if that minimum is no hop away, by a way no higher than its lowest hop. Values are for the settled form unless they say otherwise. H was searched throughout one sphere, of radius 3.5 Å about an O, so its forms lie at different places. At +1 it's a hydroxyl. At −1 it was searched as H⁻ on metal, and separately as a hydroxyl beside two electrons that metals trap within 4.2 Å of the H, and a level takes the lower of those in each method unless it says otherwise. That second search mostly began by drawing two metals together as the O between them made way. It had no learned potential, hops or settling, so how fast its form arises is unknown, and charge 0 wasn't started from it. A formation energy has the Fermi level at the conduction edge, counts O from ½O₂ and H from ½H₂ at rest, and has Kumagai and Oba's correction for a charge's images. A level (q/q′) is the Fermi level at which those charges tie. Levels are counted from the same method's conduction edge in the perfect cell, with its atoms at rest, so a negative one is in the gap and a positive one in the band. A site that has no such form, as one that traps nothing, has no value. Two sites of a cell that give the same values, as where they lead to one form, count once. The methods share their sites, so they can agree on a difference that is only the sites' scatter, and the margin is only about one standard error of a difference. From each method's conduction edge, 29 levels lay on average 0.57 eV higher in r²SCAN than in the RPA with G₀W₀'s edge, and 0.40 higher in HSE06 (19 and 14% of G₀W₀'s gap). DD-PBE0's and HISS's differed from the RPA's by 2 and 5% of it (root mean squares), though their gaps are 17% wider. In a larger sample r²SCAN's offset from the RPA was about 60% greater in Ga₂O₃ than in In-rich films, and HSE06's 35% (from seven and eight levels), so both probably understate a fall in levels with Ga. Shallow forms may ionise in a larger cell, and are commonest in films with little Ga. We found no measured thermodynamic level or formation energy of this defect in an amorphous film, so those and their trends with composition are unchecked. r²SCAN and HSE06 make H a shallow donor in crystalline ZnO, In₂O₃ and β-Ga₂O₃, as H or muonium is observed to be, while DD-PBE0 and HISS put its (+1/−1) level 0.3 eV under β-Ga₂O₃'s conduction edge. In dense amorphous InGaZnO₄ each method makes the lowest H⁺ stabler than the lowest H⁻ up to the conduction edge, in all eight cells, and in HSE06 no neutral atom was stable at any of 58 sites, as measured carriers and muons imply. A hydroxyl beside two trapped electrons, which was searched after that check, is stabler than the cell's lowest H⁺ at the edge in one of them in DD-PBE0 and HISS, and in none in r²SCAN or HSE06. With no bar set, H⁻'s filled level there (at the 50 or so sites where it stood out from the valence band) was on average 27% shallower in HSE06 than a measured state that grows with H but may be OH's, and 3 to 6% deeper in HISS and DD-PBE0. Five of hydrogen's harmonic wavenumbers in crystalline ZnO and In₂O₃ were 5.3% from measured ones in r²SCAN (root mean square, with the stretches' anharmonicity taken out), which just misses our bar of 5%. HSE06's gap of amorphous InGaZnO₄ is 21% under measured ones, and DD-PBE0's and HISS's are 8 to 9% over."], "members": [{"member": "In:Ga:Zn = 2:1:1, cooled at 10 K/ps", "note": "Over 27 of 32 sites, with a standard error of about 0.08. It leaves out any site whose level is buried in the valence band in one of these methods, and so may be too shallow. At 17 of those 27 sites it rests on a form that is shallow in r²SCAN, with a filled level over the conduction edge or within 0.3 eV of it, and half or more of such forms ionised in a larger cell.", "r²SCAN": -0.23, "HSE06": -0.76, "DD-PBE0": -1.53, "HISS": -1.24, "HSE06, relaxed": -0.91}, {"member": "In:Ga:Zn = 1:2:1, cooled at 10 K/ps", "note": "Over 30 of 32 sites, with a standard error of about 0.09. It leaves out any site whose level is buried in the valence band in one of these methods, and so may be too shallow. At 11 of those 30 sites it rests on a form that is shallow in r²SCAN, with a filled level over the conduction edge or within 0.3 eV of it, and half or more of such forms ionised in a larger cell.", "r²SCAN": -0.54, "HSE06": -1.16, "DD-PBE0": -2.09, "HISS": -1.69, "HSE06, relaxed": -1.24}], "agreement": {"margin": 0.13, "all methods": {"on_each_member's_sign": {"agree": 2, "disagree": 0}, "on_each_pair's_order": {"agree": 1, "disagree": 0}}, "HSE06 against r²SCAN": {"on_each_member's_sign": {"agree": 2, "disagree": 0}, "on_each_pair's_order": {"agree": 1, "disagree": 0}, "mean_difference": -0.575, "mean_absolute_difference_as_percent_of_the_mean_size": 149.4, "mean_absolute_difference_in_changes_between_members_as_percent_of_their_mean_size": 29.0}, "DD-PBE0 against r²SCAN": {"on_each_member's_sign": {"agree": 2, "disagree": 0}, "on_each_pair's_order": {"agree": 1, "disagree": 0}, "mean_difference": -1.42, "mean_absolute_difference_as_percent_of_the_mean_size": 370.1, "mean_absolute_difference_in_changes_between_members_as_percent_of_their_mean_size": 80.6}, "HISS against r²SCAN": {"on_each_member's_sign": {"agree": 2, "disagree": 0}, "on_each_pair's_order": {"agree": 1, "disagree": 0}, "mean_difference": -1.08, "mean_absolute_difference_as_percent_of_the_mean_size": 280.5, "mean_absolute_difference_in_changes_between_members_as_percent_of_their_mean_size": 45.2}, "HSE06, relaxed against r²SCAN": {"on_each_member's_sign": {"agree": 2, "disagree": 0}, "on_each_pair's_order": {"agree": 1, "disagree": 0}, "mean_difference": -0.69, "mean_absolute_difference_as_percent_of_the_mean_size": 179.2, "mean_absolute_difference_in_changes_between_members_as_percent_of_their_mean_size": 6.5}}}, {"quantity": "the mean over sites of the level (+1/−1) from the conduction edge with H⁻ alone at −1, in eV", "methods_and_checks": ["Plane-wave PAW DFT, in periodic amorphous cells of about 72 metal atoms that a learned potential quenched and r²SCAN relaxed. r²SCAN found the structures, and the hybrids are single points there. DD-PBE0 has 1/ε∞ of exact exchange, and HISS is a double range-separated hybrid. \"HSE06, relaxed\" is no single point, but has each structure converged again in HSE06. At each charge DFT relaxed starting structures about the site, and for a full shell that stayed there a learned potential proposed more. The lowest form at the site was taken, which needn't be the lowest in the cell. Where hops were searched, it then settled, step by step, into any lower minimum that it reaches with its electrons kept, either over less than 0.2 eV or, if that minimum is no hop away, by a way no higher than its lowest hop. Values are for the settled form unless they say otherwise. H was searched throughout one sphere, of radius 3.5 Å about an O, so its forms lie at different places. At +1 it's a hydroxyl. At −1 it was searched as H⁻ on metal, and separately as a hydroxyl beside two electrons that metals trap within 4.2 Å of the H, and a level takes the lower of those in each method unless it says otherwise. That second search mostly began by drawing two metals together as the O between them made way. It had no learned potential, hops or settling, so how fast its form arises is unknown, and charge 0 wasn't started from it. A formation energy has the Fermi level at the conduction edge, counts O from ½O₂ and H from ½H₂ at rest, and has Kumagai and Oba's correction for a charge's images. A level (q/q′) is the Fermi level at which those charges tie. Levels are counted from the same method's conduction edge in the perfect cell, with its atoms at rest, so a negative one is in the gap and a positive one in the band. A site that has no such form, as one that traps nothing, has no value. Two sites of a cell that give the same values, as where they lead to one form, count once. The methods share their sites, so they can agree on a difference that is only the sites' scatter, and the margin is only about one standard error of a difference. From each method's conduction edge, 29 levels lay on average 0.57 eV higher in r²SCAN than in the RPA with G₀W₀'s edge, and 0.40 higher in HSE06 (19 and 14% of G₀W₀'s gap). DD-PBE0's and HISS's differed from the RPA's by 2 and 5% of it (root mean squares), though their gaps are 17% wider. In a larger sample r²SCAN's offset from the RPA was about 60% greater in Ga₂O₃ than in In-rich films, and HSE06's 35% (from seven and eight levels), so both probably understate a fall in levels with Ga. Shallow forms may ionise in a larger cell, and are commonest in films with little Ga. We found no measured thermodynamic level or formation energy of this defect in an amorphous film, so those and their trends with composition are unchecked. r²SCAN and HSE06 make H a shallow donor in crystalline ZnO, In₂O₃ and β-Ga₂O₃, as H or muonium is observed to be, while DD-PBE0 and HISS put its (+1/−1) level 0.3 eV under β-Ga₂O₃'s conduction edge. In dense amorphous InGaZnO₄ each method makes the lowest H⁺ stabler than the lowest H⁻ up to the conduction edge, in all eight cells, and in HSE06 no neutral atom was stable at any of 58 sites, as measured carriers and muons imply. A hydroxyl beside two trapped electrons, which was searched after that check, is stabler than the cell's lowest H⁺ at the edge in one of them in DD-PBE0 and HISS, and in none in r²SCAN or HSE06. With no bar set, H⁻'s filled level there (at the 50 or so sites where it stood out from the valence band) was on average 27% shallower in HSE06 than a measured state that grows with H but may be OH's, and 3 to 6% deeper in HISS and DD-PBE0. Five of hydrogen's harmonic wavenumbers in crystalline ZnO and In₂O₃ were 5.3% from measured ones in r²SCAN (root mean square, with the stretches' anharmonicity taken out), which just misses our bar of 5%. HSE06's gap of amorphous InGaZnO₄ is 21% under measured ones, and DD-PBE0's and HISS's are 8 to 9% over."], "members": [{"member": "In:Ga:Zn = 2:1:1, cooled at 10 K/ps", "note": "Over 30 of 32 sites, with a standard error of about 0.03.", "r²SCAN": 1.18, "HSE06": 1.04, "DD-PBE0": 0.67, "HISS": 0.69, "HSE06, relaxed": 0.99}, {"member": "In:Ga:Zn = 1:2:1, cooled at 10 K/ps", "note": "Over 31 of 32 sites, with a standard error of about 0.05.", "r²SCAN": 0.84, "HSE06": 0.67, "DD-PBE0": 0.22, "HISS": 0.31, "HSE06, relaxed": 0.63}], "agreement": {"margin": 0.06, "all methods": {"on_each_member's_sign": {"agree": 2, "disagree": 0}, "on_each_pair's_order": {"agree": 1, "disagree": 0}}, "HSE06 against r²SCAN": {"on_each_member's_sign": {"agree": 2, "disagree": 0}, "on_each_pair's_order": {"agree": 1, "disagree": 0}, "mean_difference": -0.155, "mean_absolute_difference_as_percent_of_the_mean_size": 15.3, "mean_absolute_difference_in_changes_between_members_as_percent_of_their_mean_size": 8.8}, "DD-PBE0 against r²SCAN": {"on_each_member's_sign": {"agree": 2, "disagree": 0}, "on_each_pair's_order": {"agree": 1, "disagree": 0}, "mean_difference": -0.565, "mean_absolute_difference_as_percent_of_the_mean_size": 55.9, "mean_absolute_difference_in_changes_between_members_as_percent_of_their_mean_size": 32.4}, "HISS against r²SCAN": {"on_each_member's_sign": {"agree": 2, "disagree": 0}, "on_each_pair's_order": {"agree": 1, "disagree": 0}, "mean_difference": -0.51, "mean_absolute_difference_as_percent_of_the_mean_size": 50.5, "mean_absolute_difference_in_changes_between_members_as_percent_of_their_mean_size": 11.8}, "HSE06, relaxed against r²SCAN": {"on_each_member's_sign": {"agree": 2, "disagree": 0}, "on_each_pair's_order": {"agree": 1, "disagree": 0}, "mean_difference": -0.2, "mean_absolute_difference_as_percent_of_the_mean_size": 19.8, "mean_absolute_difference_in_changes_between_members_as_percent_of_their_mean_size": 5.9}}}, {"quantity": "the mean over sites of the formation energy at charge −1 with H⁻ alone, in eV", "methods_and_checks": ["Plane-wave PAW DFT, in periodic amorphous cells of about 72 metal atoms that a learned potential quenched and r²SCAN relaxed. r²SCAN found the structures, and the hybrids are single points there. DD-PBE0 has 1/ε∞ of exact exchange, and HISS is a double range-separated hybrid. \"HSE06, relaxed\" is no single point, but has each structure converged again in HSE06. At each charge DFT relaxed starting structures about the site, and for a full shell that stayed there a learned potential proposed more. The lowest form at the site was taken, which needn't be the lowest in the cell. Where hops were searched, it then settled, step by step, into any lower minimum that it reaches with its electrons kept, either over less than 0.2 eV or, if that minimum is no hop away, by a way no higher than its lowest hop. Values are for the settled form unless they say otherwise. H was searched throughout one sphere, of radius 3.5 Å about an O, so its forms lie at different places. At +1 it's a hydroxyl. At −1 it was searched as H⁻ on metal, and separately as a hydroxyl beside two electrons that metals trap within 4.2 Å of the H, and a level takes the lower of those in each method unless it says otherwise. That second search mostly began by drawing two metals together as the O between them made way. It had no learned potential, hops or settling, so how fast its form arises is unknown, and charge 0 wasn't started from it. A formation energy has the Fermi level at the conduction edge, counts O from ½O₂ and H from ½H₂ at rest, and has Kumagai and Oba's correction for a charge's images. A level (q/q′) is the Fermi level at which those charges tie. Levels are counted from the same method's conduction edge in the perfect cell, with its atoms at rest, so a negative one is in the gap and a positive one in the band. A site that has no such form, as one that traps nothing, has no value. Two sites of a cell that give the same values, as where they lead to one form, count once. The methods share their sites, so they can agree on a difference that is only the sites' scatter, and the margin is only about one standard error of a difference. From each method's conduction edge, 29 levels lay on average 0.57 eV higher in r²SCAN than in the RPA with G₀W₀'s edge, and 0.40 higher in HSE06 (19 and 14% of G₀W₀'s gap). DD-PBE0's and HISS's differed from the RPA's by 2 and 5% of it (root mean squares), though their gaps are 17% wider. In a larger sample r²SCAN's offset from the RPA was about 60% greater in Ga₂O₃ than in In-rich films, and HSE06's 35% (from seven and eight levels), so both probably understate a fall in levels with Ga. Shallow forms may ionise in a larger cell, and are commonest in films with little Ga. We found no measured thermodynamic level or formation energy of this defect in an amorphous film, so those and their trends with composition are unchecked. r²SCAN and HSE06 make H a shallow donor in crystalline ZnO, In₂O₃ and β-Ga₂O₃, as H or muonium is observed to be, while DD-PBE0 and HISS put its (+1/−1) level 0.3 eV under β-Ga₂O₃'s conduction edge. In dense amorphous InGaZnO₄ each method makes the lowest H⁺ stabler than the lowest H⁻ up to the conduction edge, in all eight cells, and in HSE06 no neutral atom was stable at any of 58 sites, as measured carriers and muons imply. A hydroxyl beside two trapped electrons, which was searched after that check, is stabler than the cell's lowest H⁺ at the edge in one of them in DD-PBE0 and HISS, and in none in r²SCAN or HSE06. With no bar set, H⁻'s filled level there (at the 50 or so sites where it stood out from the valence band) was on average 27% shallower in HSE06 than a measured state that grows with H but may be OH's, and 3 to 6% deeper in HISS and DD-PBE0. Five of hydrogen's harmonic wavenumbers in crystalline ZnO and In₂O₃ were 5.3% from measured ones in r²SCAN (root mean square, with the stretches' anharmonicity taken out), which just misses our bar of 5%. HSE06's gap of amorphous InGaZnO₄ is 21% under measured ones, and DD-PBE0's and HISS's are 8 to 9% over."], "members": [{"member": "In:Ga:Zn = 2:1:1, cooled at 10 K/ps", "note": "Over 31 of 32 sites, with a standard error of about 0.04.", "r²SCAN": 1.38, "HSE06": 1.26, "DD-PBE0": 0.89, "HISS": 0.91, "HSE06, relaxed": 1.22}, {"member": "In:Ga:Zn = 1:2:1, cooled at 10 K/ps", "note": "Over 31 of 32 sites, with a standard error of about 0.07.", "r²SCAN": 0.99, "HSE06": 0.84, "DD-PBE0": 0.38, "HISS": 0.47, "HSE06, relaxed": 0.8}], "agreement": {"margin": 0.1, "all methods": {"on_each_member's_sign": {"agree": 2, "disagree": 0}, "on_each_pair's_order": {"agree": 1, "disagree": 0}}, "HSE06 against r²SCAN": {"on_each_member's_sign": {"agree": 2, "disagree": 0}, "on_each_pair's_order": {"agree": 1, "disagree": 0}, "mean_difference": -0.135, "mean_absolute_difference_as_percent_of_the_mean_size": 11.4, "mean_absolute_difference_in_changes_between_members_as_percent_of_their_mean_size": 7.7}, "DD-PBE0 against r²SCAN": {"on_each_member's_sign": {"agree": 2, "disagree": 0}, "on_each_pair's_order": {"agree": 1, "disagree": 0}, "mean_difference": -0.55, "mean_absolute_difference_as_percent_of_the_mean_size": 46.4, "mean_absolute_difference_in_changes_between_members_as_percent_of_their_mean_size": 30.8}, "HISS against r²SCAN": {"on_each_member's_sign": {"agree": 2, "disagree": 0}, "on_each_pair's_order": {"agree": 1, "disagree": 0}, "mean_difference": -0.495, "mean_absolute_difference_as_percent_of_the_mean_size": 41.8, "mean_absolute_difference_in_changes_between_members_as_percent_of_their_mean_size": 12.8}, "HSE06, relaxed against r²SCAN": {"on_each_member's_sign": {"agree": 2, "disagree": 0}, "on_each_pair's_order": {"agree": 1, "disagree": 0}, "mean_difference": -0.175, "mean_absolute_difference_as_percent_of_the_mean_size": 14.8, "mean_absolute_difference_in_changes_between_members_as_percent_of_their_mean_size": 7.7}}}, {"quantity": "the mean over sites of the energy at charge −1 of the hydroxyl beside trapped electrons, over H⁻'s, in eV", "methods_and_checks": ["Plane-wave PAW DFT, in periodic amorphous cells of about 72 metal atoms that a learned potential quenched and r²SCAN relaxed. r²SCAN found the structures, and the hybrids are single points there. DD-PBE0 has 1/ε∞ of exact exchange, and HISS is a double range-separated hybrid. \"HSE06, relaxed\" is no single point, but has each structure converged again in HSE06. At each charge DFT relaxed starting structures about the site, and for a full shell that stayed there a learned potential proposed more. The lowest form at the site was taken, which needn't be the lowest in the cell. Where hops were searched, it then settled, step by step, into any lower minimum that it reaches with its electrons kept, either over less than 0.2 eV or, if that minimum is no hop away, by a way no higher than its lowest hop. Values are for the settled form unless they say otherwise. H was searched throughout one sphere, of radius 3.5 Å about an O, so its forms lie at different places. At +1 it's a hydroxyl. At −1 it was searched as H⁻ on metal, and separately as a hydroxyl beside two electrons that metals trap within 4.2 Å of the H, and a level takes the lower of those in each method unless it says otherwise. That second search mostly began by drawing two metals together as the O between them made way. It had no learned potential, hops or settling, so how fast its form arises is unknown, and charge 0 wasn't started from it. A formation energy has the Fermi level at the conduction edge, counts O from ½O₂ and H from ½H₂ at rest, and has Kumagai and Oba's correction for a charge's images. A level (q/q′) is the Fermi level at which those charges tie. Levels are counted from the same method's conduction edge in the perfect cell, with its atoms at rest, so a negative one is in the gap and a positive one in the band. A site that has no such form, as one that traps nothing, has no value. Two sites of a cell that give the same values, as where they lead to one form, count once. The methods share their sites, so they can agree on a difference that is only the sites' scatter, and the margin is only about one standard error of a difference. From each method's conduction edge, 29 levels lay on average 0.57 eV higher in r²SCAN than in the RPA with G₀W₀'s edge, and 0.40 higher in HSE06 (19 and 14% of G₀W₀'s gap). DD-PBE0's and HISS's differed from the RPA's by 2 and 5% of it (root mean squares), though their gaps are 17% wider. In a larger sample r²SCAN's offset from the RPA was about 60% greater in Ga₂O₃ than in In-rich films, and HSE06's 35% (from seven and eight levels), so both probably understate a fall in levels with Ga. Shallow forms may ionise in a larger cell, and are commonest in films with little Ga. We found no measured thermodynamic level or formation energy of this defect in an amorphous film, so those and their trends with composition are unchecked. r²SCAN and HSE06 make H a shallow donor in crystalline ZnO, In₂O₃ and β-Ga₂O₃, as H or muonium is observed to be, while DD-PBE0 and HISS put its (+1/−1) level 0.3 eV under β-Ga₂O₃'s conduction edge. In dense amorphous InGaZnO₄ each method makes the lowest H⁺ stabler than the lowest H⁻ up to the conduction edge, in all eight cells, and in HSE06 no neutral atom was stable at any of 58 sites, as measured carriers and muons imply. A hydroxyl beside two trapped electrons, which was searched after that check, is stabler than the cell's lowest H⁺ at the edge in one of them in DD-PBE0 and HISS, and in none in r²SCAN or HSE06. With no bar set, H⁻'s filled level there (at the 50 or so sites where it stood out from the valence band) was on average 27% shallower in HSE06 than a measured state that grows with H but may be OH's, and 3 to 6% deeper in HISS and DD-PBE0. Five of hydrogen's harmonic wavenumbers in crystalline ZnO and In₂O₃ were 5.3% from measured ones in r²SCAN (root mean square, with the stretches' anharmonicity taken out), which just misses our bar of 5%. HSE06's gap of amorphous InGaZnO₄ is 21% under measured ones, and DD-PBE0's and HISS's are 8 to 9% over."], "members": [{"member": "In:Ga:Zn = 2:1:1, cooled at 10 K/ps", "note": "Over 26 of 32 sites, with a standard error of about 0.08. At 16 of those 26 sites it rests on a form that is shallow in r²SCAN, with a filled level over the conduction edge or within 0.3 eV of it, and half or more of such forms ionised in a larger cell.", "r²SCAN": -0.49, "HSE06": -0.53, "DD-PBE0": -0.51, "HISS": -0.36, "HSE06, relaxed": -0.54}, {"member": "In:Ga:Zn = 1:2:1, cooled at 10 K/ps", "note": "Over 32 of 32 sites, with a standard error of about 0.06. At 11 of those 32 sites it rests on a form that is shallow in r²SCAN, with a filled level over the conduction edge or within 0.3 eV of it, and half or more of such forms ionised in a larger cell.", "r²SCAN": -0.27, "HSE06": -0.32, "DD-PBE0": -0.28, "HISS": -0.17, "HSE06, relaxed": -0.32}], "agreement": {"margin": 0.11, "all methods": {"on_each_member's_sign": {"agree": 2, "disagree": 0}, "on_each_pair's_order": {"agree": 1, "disagree": 0}}, "HSE06 against r²SCAN": {"on_each_member's_sign": {"agree": 2, "disagree": 0}, "on_each_pair's_order": {"agree": 1, "disagree": 0}, "mean_difference": -0.045, "mean_absolute_difference_as_percent_of_the_mean_size": 11.8, "mean_absolute_difference_in_changes_between_members_as_percent_of_their_mean_size": 4.5}, "DD-PBE0 against r²SCAN": {"on_each_member's_sign": {"agree": 2, "disagree": 0}, "on_each_pair's_order": {"agree": 1, "disagree": 0}, "mean_difference": -0.015, "mean_absolute_difference_as_percent_of_the_mean_size": 3.9, "mean_absolute_difference_in_changes_between_members_as_percent_of_their_mean_size": 4.5}, "HISS against r²SCAN": {"on_each_member's_sign": {"agree": 2, "disagree": 0}, "on_each_pair's_order": {"agree": 1, "disagree": 0}, "mean_difference": 0.115, "mean_absolute_difference_as_percent_of_the_mean_size": 30.3, "mean_absolute_difference_in_changes_between_members_as_percent_of_their_mean_size": 13.6}, "HSE06, relaxed against r²SCAN": {"on_each_member's_sign": {"agree": 2, "disagree": 0}, "on_each_pair's_order": {"agree": 1, "disagree": 0}, "mean_difference": -0.05, "mean_absolute_difference_as_percent_of_the_mean_size": 13.2, "mean_absolute_difference_in_changes_between_members_as_percent_of_their_mean_size": 0.0}}}, {"quantity": "the mean over sites of the highest filled Kohn–Sham level with over 8% on H, where that is near or over the valence edge, at charge −1, from the conduction edge, in eV", "methods_and_checks": ["Plane-wave PAW DFT, in periodic amorphous cells of about 72 metal atoms that a learned potential quenched and r²SCAN relaxed. r²SCAN found the structures, and the hybrids are single points there. DD-PBE0 has 1/ε∞ of exact exchange, and HISS is a double range-separated hybrid. \"HSE06, relaxed\" is no single point, but has each structure converged again in HSE06. At each charge DFT relaxed starting structures about the site, and for a full shell that stayed there a learned potential proposed more. The lowest form at the site was taken, which needn't be the lowest in the cell. Where hops were searched, it then settled, step by step, into any lower minimum that it reaches with its electrons kept, either over less than 0.2 eV or, if that minimum is no hop away, by a way no higher than its lowest hop. Values are for the settled form unless they say otherwise. H was searched throughout one sphere, of radius 3.5 Å about an O, so its forms lie at different places. At +1 it's a hydroxyl. At −1 it was searched as H⁻ on metal, and separately as a hydroxyl beside two electrons that metals trap within 4.2 Å of the H, and a level takes the lower of those in each method unless it says otherwise. That second search mostly began by drawing two metals together as the O between them made way. It had no learned potential, hops or settling, so how fast its form arises is unknown, and charge 0 wasn't started from it. A formation energy has the Fermi level at the conduction edge, counts O from ½O₂ and H from ½H₂ at rest, and has Kumagai and Oba's correction for a charge's images. A level (q/q′) is the Fermi level at which those charges tie. Levels are counted from the same method's conduction edge in the perfect cell, with its atoms at rest, so a negative one is in the gap and a positive one in the band. A site that has no such form, as one that traps nothing, has no value. Two sites of a cell that give the same values, as where they lead to one form, count once. The methods share their sites, so they can agree on a difference that is only the sites' scatter, and the margin is only about one standard error of a difference. From each method's conduction edge, 29 levels lay on average 0.57 eV higher in r²SCAN than in the RPA with G₀W₀'s edge, and 0.40 higher in HSE06 (19 and 14% of G₀W₀'s gap). DD-PBE0's and HISS's differed from the RPA's by 2 and 5% of it (root mean squares), though their gaps are 17% wider. In a larger sample r²SCAN's offset from the RPA was about 60% greater in Ga₂O₃ than in In-rich films, and HSE06's 35% (from seven and eight levels), so both probably understate a fall in levels with Ga. Shallow forms may ionise in a larger cell, and are commonest in films with little Ga. We found no measured thermodynamic level or formation energy of this defect in an amorphous film, so those and their trends with composition are unchecked. r²SCAN and HSE06 make H a shallow donor in crystalline ZnO, In₂O₃ and β-Ga₂O₃, as H or muonium is observed to be, while DD-PBE0 and HISS put its (+1/−1) level 0.3 eV under β-Ga₂O₃'s conduction edge. In dense amorphous InGaZnO₄ each method makes the lowest H⁺ stabler than the lowest H⁻ up to the conduction edge, in all eight cells, and in HSE06 no neutral atom was stable at any of 58 sites, as measured carriers and muons imply. A hydroxyl beside two trapped electrons, which was searched after that check, is stabler than the cell's lowest H⁺ at the edge in one of them in DD-PBE0 and HISS, and in none in r²SCAN or HSE06. With no bar set, H⁻'s filled level there (at the 50 or so sites where it stood out from the valence band) was on average 27% shallower in HSE06 than a measured state that grows with H but may be OH's, and 3 to 6% deeper in HISS and DD-PBE0. Five of hydrogen's harmonic wavenumbers in crystalline ZnO and In₂O₃ were 5.3% from measured ones in r²SCAN (root mean square, with the stretches' anharmonicity taken out), which just misses our bar of 5%. HSE06's gap of amorphous InGaZnO₄ is 21% under measured ones, and DD-PBE0's and HISS's are 8 to 9% over."], "members": [{"member": "In:Ga:Zn = 2:1:1, cooled at 10 K/ps", "note": "Over 25 of 32 sites, with a standard error of about 0.05. It leaves out any site whose level is buried in the valence band in one of these methods, and so may be too shallow.", "HSE06": -1.87, "DD-PBE0": -2.7, "HISS": -2.67, "HSE06, relaxed": -1.91}, {"member": "In:Ga:Zn = 1:2:1, cooled at 10 K/ps", "note": "Over 22 of 32 sites, with a standard error of about 0.04. It leaves out any site whose level is buried in the valence band in one of these methods, and so may be too shallow.", "r²SCAN": -1.35, "HSE06": -2.31, "DD-PBE0": -3.34, "HISS": -3.14, "HSE06, relaxed": -2.35}], "agreement": {"margin": 0.07, "all methods": {"on_each_member's_sign": {"agree": 2, "disagree": 0}, "on_each_pair's_order": {"agree": 1, "disagree": 0}}, "DD-PBE0 against HSE06": {"on_each_member's_sign": {"agree": 2, "disagree": 0}, "on_each_pair's_order": {"agree": 1, "disagree": 0}, "mean_difference": -0.93, "mean_absolute_difference_as_percent_of_the_mean_size": 44.5, "mean_absolute_difference_in_changes_between_members_as_percent_of_their_mean_size": 45.5}, "HISS against HSE06": {"on_each_member's_sign": {"agree": 2, "disagree": 0}, "on_each_pair's_order": {"agree": 1, "disagree": 0}, "mean_difference": -0.815, "mean_absolute_difference_as_percent_of_the_mean_size": 39.0, "mean_absolute_difference_in_changes_between_members_as_percent_of_their_mean_size": 6.8}, "HSE06, relaxed against HSE06": {"on_each_member's_sign": {"agree": 2, "disagree": 0}, "on_each_pair's_order": {"agree": 1, "disagree": 0}, "mean_difference": -0.04, "mean_absolute_difference_as_percent_of_the_mean_size": 1.9, "mean_absolute_difference_in_changes_between_members_as_percent_of_their_mean_size": 0.0}}}, {"quantity": "the mean over sites of the barrier of the lowest hop found at charge +1 (the proton moves to another O), in eV", "methods_and_checks": ["Plane-wave PAW DFT, in periodic amorphous cells of about 72 metal atoms that a learned potential quenched and r²SCAN relaxed. r²SCAN found the structures, and the hybrids are single points there. DD-PBE0 has 1/ε∞ of exact exchange, and HISS is a double range-separated hybrid. \"HSE06, relaxed\" is no single point, but has each structure converged again in HSE06. At each charge DFT relaxed starting structures about the site, and for a full shell that stayed there a learned potential proposed more. The lowest form at the site was taken, which needn't be the lowest in the cell. Where hops were searched, it then settled, step by step, into any lower minimum that it reaches with its electrons kept, either over less than 0.2 eV or, if that minimum is no hop away, by a way no higher than its lowest hop. Values are for the settled form unless they say otherwise. H was searched throughout one sphere, of radius 3.5 Å about an O, so its forms lie at different places. At +1 it's a hydroxyl. At −1 it was searched as H⁻ on metal, and separately as a hydroxyl beside two electrons that metals trap within 4.2 Å of the H, and a level takes the lower of those in each method unless it says otherwise. That second search mostly began by drawing two metals together as the O between them made way. It had no learned potential, hops or settling, so how fast its form arises is unknown, and charge 0 wasn't started from it. A hop moves an O or H by over 1.5 Å to another site, or changes what an H is bonded to. It keeps any trapped electrons at every minimum and saddle on its way, and in r²SCAN has a barrier back of at least 0.15 eV. Its barrier is r²SCAN's highest saddle over the start, with no zero-point energy or correction for images. Where it has several, those within 0.1 eV of that one were tested too, and some lower ones, as where its prefactor is large. Its rate adds the waiting time over any of them that lengthens the wait by a quarter or more in some method. An untested one may still be the slowest. A rate is along that one way, and counts no time in any minimum but the start. A hop's end may fall further. A single hop may be undone, so these aren't the activation energies of diffusion. A hop is a site's lowest of its sort in r²SCAN, even where the defect would sooner ionise. A site has no value where none of that sort was converged, and may have none where its search suggests a lower one, so those that have one needn't be typical. Nor has it one in a method in which the hop is shallow, with a filled level at its start or a counted saddle over the conduction edge or within 0.3 eV of it. Two sites of a cell that give the same values, as where they lead to one form, count once. The methods share their sites, so they can agree on a difference that is only the sites' scatter, and the margin is only about one standard error of a difference. Against the RPA at the same structures, 36 barriers of defects with H were on average 12% lower in r²SCAN, and 7 to 8% in HSE06 and DD-PBE0, while HISS's scattered by 12%. For 24 of bare vacancies, the root mean square difference was 5% in HSE06 and DD-PBE0, 10% in r²SCAN and 14% in HISS. Converged again in cells eight times as large, in r²SCAN at the lower cutoff, 61 barriers moved by 0.10 eV (root mean square; 12% of their mean), and most where the defect rearranges the film widely. Nine more had saddles whose filled level lay over r²SCAN's conduction edge or within 0.3 eV of it, and at least four of those ionised. Even with their electrons kept at the defect, the nine fell by 25% on average (17% in HSE06 at those structures), and two by over 75%. We found no measurement of single hops in a film, or of H⁻'s, so only H⁺'s long-range diffusion was tested. For H⁺ in crystalline In₂O₃, HSE06's diffusivity at 450 °C was 6 times the measured one, within our bar of 30 times, but its activation energy was 44% (0.21 eV) too high, which misses our bar of 25%. In amorphous InGaZnO₄, HSE06's diffusivity (a geometric mean of eight cells) was off from four measured ones by a factor of 12 (from the logarithms' root mean square), within the bar of 30, being about 12 times too low at 100 °C and 19 times too high at 400. Its activation energy was 54% (0.44 eV) over the slope through those four, which misses the bar of 25%, and the other methods' were 46 to 68% over. The search was widened after the first comparison, in which HSE06 had a factor of 14 and 61%. The four are from one study, by way of a later paper's figure, of films rich in H whose ratio we took to be 1:1:1, and don't lie on one line: deuterium's slope up to 200 °C is 0.89 eV, and H's from 300 °C is 1.29. In crystalline ZnO, where we set no bar as measured slopes disagree, HSE06's diffusivity at 300 °C was about 85 times two measured ones, which traps may lower. Models of films' anneals and transistors' drift that were built on like calculations have missed their tests against measurements."], "members": [{"member": "In:Ga:Zn = 2:1:1, cooled at 10 K/ps", "note": "Over 29 of 32 sites, with a standard error of about 0.05.", "r²SCAN": 0.69, "HSE06": 0.71, "DD-PBE0": 0.72, "HISS": 0.77, "HSE06, relaxed": 0.71}, {"member": "In:Ga:Zn = 1:2:1, cooled at 10 K/ps", "note": "Over 29 of 32 sites, with a standard error of about 0.05.", "r²SCAN": 0.72, "HSE06": 0.74, "DD-PBE0": 0.75, "HISS": 0.8, "HSE06, relaxed": 0.74}], "agreement": {"margin": 0.08, "all methods": {"on_each_member's_sign": {"agree": 2, "disagree": 0}, "on_each_pair's_order": {"agree": 0, "disagree": 0, "too_close_to_tell": 1}}, "HSE06 against r²SCAN": {"on_each_member's_sign": {"agree": 2, "disagree": 0}, "on_each_pair's_order": {"agree": 0, "disagree": 0, "too_close_to_tell": 1}, "mean_difference": 0.02, "mean_absolute_difference_as_percent_of_the_mean_size": 2.8, "mean_absolute_difference_in_changes_between_members_as_percent_of_their_mean_size": null}, "DD-PBE0 against r²SCAN": {"on_each_member's_sign": {"agree": 2, "disagree": 0}, "on_each_pair's_order": {"agree": 0, "disagree": 0, "too_close_to_tell": 1}, "mean_difference": 0.03, "mean_absolute_difference_as_percent_of_the_mean_size": 4.3, "mean_absolute_difference_in_changes_between_members_as_percent_of_their_mean_size": null}, "HISS against r²SCAN": {"on_each_member's_sign": {"agree": 2, "disagree": 0}, "on_each_pair's_order": {"agree": 0, "disagree": 0, "too_close_to_tell": 1}, "mean_difference": 0.08, "mean_absolute_difference_as_percent_of_the_mean_size": 11.3, "mean_absolute_difference_in_changes_between_members_as_percent_of_their_mean_size": null}, "HSE06, relaxed against r²SCAN": {"on_each_member's_sign": {"agree": 2, "disagree": 0}, "on_each_pair's_order": {"agree": 0, "disagree": 0, "too_close_to_tell": 1}, "mean_difference": 0.02, "mean_absolute_difference_as_percent_of_the_mean_size": 2.8, "mean_absolute_difference_in_changes_between_members_as_percent_of_their_mean_size": null}}}, {"quantity": "the mean over sites of log10 of the rate per second of the lowest hop found at charge +1 (the proton moves to another O), at 400 °C", "methods_and_checks": ["Plane-wave PAW DFT, in periodic amorphous cells of about 72 metal atoms that a learned potential quenched and r²SCAN relaxed. r²SCAN found the structures, and the hybrids are single points there. DD-PBE0 has 1/ε∞ of exact exchange, and HISS is a double range-separated hybrid. \"HSE06, relaxed\" is no single point, but has each structure converged again in HSE06. At each charge DFT relaxed starting structures about the site, and for a full shell that stayed there a learned potential proposed more. The lowest form at the site was taken, which needn't be the lowest in the cell. Where hops were searched, it then settled, step by step, into any lower minimum that it reaches with its electrons kept, either over less than 0.2 eV or, if that minimum is no hop away, by a way no higher than its lowest hop. Values are for the settled form unless they say otherwise. H was searched throughout one sphere, of radius 3.5 Å about an O, so its forms lie at different places. At +1 it's a hydroxyl. At −1 it was searched as H⁻ on metal, and separately as a hydroxyl beside two electrons that metals trap within 4.2 Å of the H, and a level takes the lower of those in each method unless it says otherwise. That second search mostly began by drawing two metals together as the O between them made way. It had no learned potential, hops or settling, so how fast its form arises is unknown, and charge 0 wasn't started from it. A hop moves an O or H by over 1.5 Å to another site, or changes what an H is bonded to. It keeps any trapped electrons at every minimum and saddle on its way, and in r²SCAN has a barrier back of at least 0.15 eV. Its barrier is r²SCAN's highest saddle over the start, with no zero-point energy or correction for images. Where it has several, those within 0.1 eV of that one were tested too, and some lower ones, as where its prefactor is large. Its rate adds the waiting time over any of them that lengthens the wait by a quarter or more in some method. An untested one may still be the slowest. A rate is along that one way, and counts no time in any minimum but the start. A hop's end may fall further. A single hop may be undone, so these aren't the activation energies of diffusion. A hop is a site's lowest of its sort in r²SCAN, even where the defect would sooner ionise. A site has no value where none of that sort was converged, and may have none where its search suggests a lower one, so those that have one needn't be typical. Nor has it one in a method in which the hop is shallow, with a filled level at its start or a counted saddle over the conduction edge or within 0.3 eV of it. Rates are from harmonic transition-state theory with quantum modes and no thermal expansion, times Skodje and Truhlar's tunnelling factor for a parabolic barrier. A prefactor is one saddle's rate divided by exp(−barrier/kT), so it includes the zero-point energy, which the barrier leaves out. Every method's rate has r²SCAN's prefactor, in which any other mode within 15 cm⁻¹ of zero counts as 15. Two sites of a cell that give the same values, as where they lead to one form, count once. The methods share their sites, so they can agree on a difference that is only the sites' scatter, and the margin is only about one standard error of a difference. Against the RPA at the same structures, 36 barriers of defects with H were on average 12% lower in r²SCAN, and 7 to 8% in HSE06 and DD-PBE0, while HISS's scattered by 12%. For 24 of bare vacancies, the root mean square difference was 5% in HSE06 and DD-PBE0, 10% in r²SCAN and 14% in HISS. Converged again in cells eight times as large, in r²SCAN at the lower cutoff, 61 barriers moved by 0.10 eV (root mean square; 12% of their mean), and most where the defect rearranges the film widely. Nine more had saddles whose filled level lay over r²SCAN's conduction edge or within 0.3 eV of it, and at least four of those ionised. Even with their electrons kept at the defect, the nine fell by 25% on average (17% in HSE06 at those structures), and two by over 75%. We found no measurement of single hops in a film, or of H⁻'s, so only H⁺'s long-range diffusion was tested. For H⁺ in crystalline In₂O₃, HSE06's diffusivity at 450 °C was 6 times the measured one, within our bar of 30 times, but its activation energy was 44% (0.21 eV) too high, which misses our bar of 25%. In amorphous InGaZnO₄, HSE06's diffusivity (a geometric mean of eight cells) was off from four measured ones by a factor of 12 (from the logarithms' root mean square), within the bar of 30, being about 12 times too low at 100 °C and 19 times too high at 400. Its activation energy was 54% (0.44 eV) over the slope through those four, which misses the bar of 25%, and the other methods' were 46 to 68% over. The search was widened after the first comparison, in which HSE06 had a factor of 14 and 61%. The four are from one study, by way of a later paper's figure, of films rich in H whose ratio we took to be 1:1:1, and don't lie on one line: deuterium's slope up to 200 °C is 0.89 eV, and H's from 300 °C is 1.29. In crystalline ZnO, where we set no bar as measured slopes disagree, HSE06's diffusivity at 300 °C was about 85 times two measured ones, which traps may lower. Models of films' anneals and transistors' drift that were built on like calculations have missed their tests against measurements."], "members": [{"member": "In:Ga:Zn = 2:1:1, cooled at 10 K/ps", "note": "Over 29 of 32 sites, with a standard error of about 0.42.", "r²SCAN": 8.3, "HSE06": 8.2, "DD-PBE0": 8.1, "HISS": 7.7, "HSE06, relaxed": 8.2}, {"member": "In:Ga:Zn = 1:2:1, cooled at 10 K/ps", "note": "Over 29 of 32 sites, with a standard error of about 0.35. At 1 of the 32 sites the hop is too fast for the theory in some method, and the mean takes its formula's rate all the same, up to kT/h.", "r²SCAN": 8.1, "HSE06": 8.0, "DD-PBE0": 7.9, "HISS": 7.6, "HSE06, relaxed": 8.0}], "agreement": {"margin": 0.59, "all methods": {"on_each_member's_sign": {"agree": 2, "disagree": 0}, "on_each_pair's_order": {"agree": 0, "disagree": 0, "too_close_to_tell": 1}}, "HSE06 against r²SCAN": {"on_each_member's_sign": {"agree": 2, "disagree": 0}, "on_each_pair's_order": {"agree": 0, "disagree": 0, "too_close_to_tell": 1}, "mean_difference": -0.1, "mean_absolute_difference_as_percent_of_the_mean_size": 1.2, "mean_absolute_difference_in_changes_between_members_as_percent_of_their_mean_size": null}, "DD-PBE0 against r²SCAN": {"on_each_member's_sign": {"agree": 2, "disagree": 0}, "on_each_pair's_order": {"agree": 0, "disagree": 0, "too_close_to_tell": 1}, "mean_difference": -0.2, "mean_absolute_difference_as_percent_of_the_mean_size": 2.4, "mean_absolute_difference_in_changes_between_members_as_percent_of_their_mean_size": null}, "HISS against r²SCAN": {"on_each_member's_sign": {"agree": 2, "disagree": 0}, "on_each_pair's_order": {"agree": 0, "disagree": 0, "too_close_to_tell": 1}, "mean_difference": -0.55, "mean_absolute_difference_as_percent_of_the_mean_size": 6.7, "mean_absolute_difference_in_changes_between_members_as_percent_of_their_mean_size": null}, "HSE06, relaxed against r²SCAN": {"on_each_member's_sign": {"agree": 2, "disagree": 0}, "on_each_pair's_order": {"agree": 0, "disagree": 0, "too_close_to_tell": 1}, "mean_difference": -0.1, "mean_absolute_difference_as_percent_of_the_mean_size": 1.2, "mean_absolute_difference_in_changes_between_members_as_percent_of_their_mean_size": null}}}, {"quantity": "the mean over sites of the barrier of the lowest hop found at charge −1 (from H on metal to a hydroxyl), in eV", "methods_and_checks": ["Plane-wave PAW DFT, in periodic amorphous cells of about 72 metal atoms that a learned potential quenched and r²SCAN relaxed. r²SCAN found the structures, and the hybrids are single points there. DD-PBE0 has 1/ε∞ of exact exchange, and HISS is a double range-separated hybrid. \"HSE06, relaxed\" is no single point, but has each structure converged again in HSE06. At each charge DFT relaxed starting structures about the site, and for a full shell that stayed there a learned potential proposed more. The lowest form at the site was taken, which needn't be the lowest in the cell. Where hops were searched, it then settled, step by step, into any lower minimum that it reaches with its electrons kept, either over less than 0.2 eV or, if that minimum is no hop away, by a way no higher than its lowest hop. Values are for the settled form unless they say otherwise. H was searched throughout one sphere, of radius 3.5 Å about an O, so its forms lie at different places. At +1 it's a hydroxyl. At −1 it was searched as H⁻ on metal, and separately as a hydroxyl beside two electrons that metals trap within 4.2 Å of the H, and a level takes the lower of those in each method unless it says otherwise. That second search mostly began by drawing two metals together as the O between them made way. It had no learned potential, hops or settling, so how fast its form arises is unknown, and charge 0 wasn't started from it. A hop moves an O or H by over 1.5 Å to another site, or changes what an H is bonded to. It keeps any trapped electrons at every minimum and saddle on its way, and in r²SCAN has a barrier back of at least 0.15 eV. Its barrier is r²SCAN's highest saddle over the start, with no zero-point energy or correction for images. Where it has several, those within 0.1 eV of that one were tested too, and some lower ones, as where its prefactor is large. Its rate adds the waiting time over any of them that lengthens the wait by a quarter or more in some method. An untested one may still be the slowest. A rate is along that one way, and counts no time in any minimum but the start. A hop's end may fall further. A single hop may be undone, so these aren't the activation energies of diffusion. A hop is a site's lowest of its sort in r²SCAN, even where the defect would sooner ionise. A site has no value where none of that sort was converged, and may have none where its search suggests a lower one, so those that have one needn't be typical. Nor has it one in a method in which the hop is shallow, with a filled level at its start or a counted saddle over the conduction edge or within 0.3 eV of it. Two sites of a cell that give the same values, as where they lead to one form, count once. The methods share their sites, so they can agree on a difference that is only the sites' scatter, and the margin is only about one standard error of a difference. Against the RPA at the same structures, 36 barriers of defects with H were on average 12% lower in r²SCAN, and 7 to 8% in HSE06 and DD-PBE0, while HISS's scattered by 12%. For 24 of bare vacancies, the root mean square difference was 5% in HSE06 and DD-PBE0, 10% in r²SCAN and 14% in HISS. Converged again in cells eight times as large, in r²SCAN at the lower cutoff, 61 barriers moved by 0.10 eV (root mean square; 12% of their mean), and most where the defect rearranges the film widely. Nine more had saddles whose filled level lay over r²SCAN's conduction edge or within 0.3 eV of it, and at least four of those ionised. Even with their electrons kept at the defect, the nine fell by 25% on average (17% in HSE06 at those structures), and two by over 75%. We found no measurement of single hops in a film, or of H⁻'s, so only H⁺'s long-range diffusion was tested. For H⁺ in crystalline In₂O₃, HSE06's diffusivity at 450 °C was 6 times the measured one, within our bar of 30 times, but its activation energy was 44% (0.21 eV) too high, which misses our bar of 25%. In amorphous InGaZnO₄, HSE06's diffusivity (a geometric mean of eight cells) was off from four measured ones by a factor of 12 (from the logarithms' root mean square), within the bar of 30, being about 12 times too low at 100 °C and 19 times too high at 400. Its activation energy was 54% (0.44 eV) over the slope through those four, which misses the bar of 25%, and the other methods' were 46 to 68% over. The search was widened after the first comparison, in which HSE06 had a factor of 14 and 61%. The four are from one study, by way of a later paper's figure, of films rich in H whose ratio we took to be 1:1:1, and don't lie on one line: deuterium's slope up to 200 °C is 0.89 eV, and H's from 300 °C is 1.29. In crystalline ZnO, where we set no bar as measured slopes disagree, HSE06's diffusivity at 300 °C was about 85 times two measured ones, which traps may lower. Models of films' anneals and transistors' drift that were built on like calculations have missed their tests against measurements."], "members": [{"member": "In:Ga:Zn = 2:1:1, cooled at 10 K/ps", "note": "Over 8 of 32 sites, with a standard error of about 0.12. In r²SCAN the defect would probably ionise first at 1 of them, and the hop is shallow at 6 of them, where a larger cell would probably lower its barrier.", "HSE06": 1.15, "DD-PBE0": 1.18, "HISS": 1.35, "HSE06, relaxed": 1.15}, {"member": "In:Ga:Zn = 1:2:1, cooled at 10 K/ps", "note": "Over 14 of 32 sites, with a standard error of about 0.09. In r²SCAN the defect would probably ionise first at 1 of them, and the hop is shallow at 5 of them, where a larger cell would probably lower its barrier.", "HSE06": 1.19, "DD-PBE0": 1.24, "HISS": 1.38, "HSE06, relaxed": 1.19}], "agreement": {"margin": 0.17, "all methods": {"on_each_member's_sign": {"agree": 2, "disagree": 0}, "on_each_pair's_order": {"agree": 0, "disagree": 0, "too_close_to_tell": 1}}, "DD-PBE0 against HSE06": {"on_each_member's_sign": {"agree": 2, "disagree": 0}, "on_each_pair's_order": {"agree": 0, "disagree": 0, "too_close_to_tell": 1}, "mean_difference": 0.04, "mean_absolute_difference_as_percent_of_the_mean_size": 3.4, "mean_absolute_difference_in_changes_between_members_as_percent_of_their_mean_size": null}, "HISS against HSE06": {"on_each_member's_sign": {"agree": 2, "disagree": 0}, "on_each_pair's_order": {"agree": 0, "disagree": 0, "too_close_to_tell": 1}, "mean_difference": 0.195, "mean_absolute_difference_as_percent_of_the_mean_size": 16.7, "mean_absolute_difference_in_changes_between_members_as_percent_of_their_mean_size": null}, "HSE06, relaxed against HSE06": {"on_each_member's_sign": {"agree": 2, "disagree": 0}, "on_each_pair's_order": {"agree": 0, "disagree": 0, "too_close_to_tell": 1}, "mean_difference": 0.0, "mean_absolute_difference_as_percent_of_the_mean_size": 0.0, "mean_absolute_difference_in_changes_between_members_as_percent_of_their_mean_size": null}}}, {"quantity": "the mean over sites of log10 of the rate per second of the lowest hop found at charge −1 (from H on metal to a hydroxyl), at 400 °C", "methods_and_checks": ["Plane-wave PAW DFT, in periodic amorphous cells of about 72 metal atoms that a learned potential quenched and r²SCAN relaxed. r²SCAN found the structures, and the hybrids are single points there. DD-PBE0 has 1/ε∞ of exact exchange, and HISS is a double range-separated hybrid. \"HSE06, relaxed\" is no single point, but has each structure converged again in HSE06. At each charge DFT relaxed starting structures about the site, and for a full shell that stayed there a learned potential proposed more. The lowest form at the site was taken, which needn't be the lowest in the cell. Where hops were searched, it then settled, step by step, into any lower minimum that it reaches with its electrons kept, either over less than 0.2 eV or, if that minimum is no hop away, by a way no higher than its lowest hop. Values are for the settled form unless they say otherwise. H was searched throughout one sphere, of radius 3.5 Å about an O, so its forms lie at different places. At +1 it's a hydroxyl. At −1 it was searched as H⁻ on metal, and separately as a hydroxyl beside two electrons that metals trap within 4.2 Å of the H, and a level takes the lower of those in each method unless it says otherwise. That second search mostly began by drawing two metals together as the O between them made way. It had no learned potential, hops or settling, so how fast its form arises is unknown, and charge 0 wasn't started from it. A hop moves an O or H by over 1.5 Å to another site, or changes what an H is bonded to. It keeps any trapped electrons at every minimum and saddle on its way, and in r²SCAN has a barrier back of at least 0.15 eV. Its barrier is r²SCAN's highest saddle over the start, with no zero-point energy or correction for images. Where it has several, those within 0.1 eV of that one were tested too, and some lower ones, as where its prefactor is large. Its rate adds the waiting time over any of them that lengthens the wait by a quarter or more in some method. An untested one may still be the slowest. A rate is along that one way, and counts no time in any minimum but the start. A hop's end may fall further. A single hop may be undone, so these aren't the activation energies of diffusion. A hop is a site's lowest of its sort in r²SCAN, even where the defect would sooner ionise. A site has no value where none of that sort was converged, and may have none where its search suggests a lower one, so those that have one needn't be typical. Nor has it one in a method in which the hop is shallow, with a filled level at its start or a counted saddle over the conduction edge or within 0.3 eV of it. Rates are from harmonic transition-state theory with quantum modes and no thermal expansion, times Skodje and Truhlar's tunnelling factor for a parabolic barrier. A prefactor is one saddle's rate divided by exp(−barrier/kT), so it includes the zero-point energy, which the barrier leaves out. Every method's rate has r²SCAN's prefactor, in which any other mode within 15 cm⁻¹ of zero counts as 15. Two sites of a cell that give the same values, as where they lead to one form, count once. The methods share their sites, so they can agree on a difference that is only the sites' scatter, and the margin is only about one standard error of a difference. Against the RPA at the same structures, 36 barriers of defects with H were on average 12% lower in r²SCAN, and 7 to 8% in HSE06 and DD-PBE0, while HISS's scattered by 12%. For 24 of bare vacancies, the root mean square difference was 5% in HSE06 and DD-PBE0, 10% in r²SCAN and 14% in HISS. Converged again in cells eight times as large, in r²SCAN at the lower cutoff, 61 barriers moved by 0.10 eV (root mean square; 12% of their mean), and most where the defect rearranges the film widely. Nine more had saddles whose filled level lay over r²SCAN's conduction edge or within 0.3 eV of it, and at least four of those ionised. Even with their electrons kept at the defect, the nine fell by 25% on average (17% in HSE06 at those structures), and two by over 75%. We found no measurement of single hops in a film, or of H⁻'s, so only H⁺'s long-range diffusion was tested. For H⁺ in crystalline In₂O₃, HSE06's diffusivity at 450 °C was 6 times the measured one, within our bar of 30 times, but its activation energy was 44% (0.21 eV) too high, which misses our bar of 25%. In amorphous InGaZnO₄, HSE06's diffusivity (a geometric mean of eight cells) was off from four measured ones by a factor of 12 (from the logarithms' root mean square), within the bar of 30, being about 12 times too low at 100 °C and 19 times too high at 400. Its activation energy was 54% (0.44 eV) over the slope through those four, which misses the bar of 25%, and the other methods' were 46 to 68% over. The search was widened after the first comparison, in which HSE06 had a factor of 14 and 61%. The four are from one study, by way of a later paper's figure, of films rich in H whose ratio we took to be 1:1:1, and don't lie on one line: deuterium's slope up to 200 °C is 0.89 eV, and H's from 300 °C is 1.29. In crystalline ZnO, where we set no bar as measured slopes disagree, HSE06's diffusivity at 300 °C was about 85 times two measured ones, which traps may lower. Models of films' anneals and transistors' drift that were built on like calculations have missed their tests against measurements."], "members": [{"member": "In:Ga:Zn = 2:1:1, cooled at 10 K/ps", "note": "Over 8 of 32 sites, with a standard error of about 0.88. In r²SCAN the defect would probably ionise first at 1 of them, and the hop is shallow at 6 of them, where a larger cell would probably lower its barrier.", "HSE06": 5.3, "DD-PBE0": 5.0, "HISS": 3.8, "HSE06, relaxed": 5.2}, {"member": "In:Ga:Zn = 1:2:1, cooled at 10 K/ps", "note": "Over 14 of 32 sites, with a standard error of about 0.69. In r²SCAN the defect would probably ionise first at 1 of them, and the hop is shallow at 5 of them, where a larger cell would probably lower its barrier.", "HSE06": 4.9, "DD-PBE0": 4.5, "HISS": 3.5, "HSE06, relaxed": 4.9}], "agreement": {"margin": 1.24, "all methods": {"on_each_member's_sign": {"agree": 2, "disagree": 0}, "on_each_pair's_order": {"agree": 0, "disagree": 0, "too_close_to_tell": 1}}, "DD-PBE0 against HSE06": {"on_each_member's_sign": {"agree": 2, "disagree": 0}, "on_each_pair's_order": {"agree": 0, "disagree": 0, "too_close_to_tell": 1}, "mean_difference": -0.35, "mean_absolute_difference_as_percent_of_the_mean_size": 6.9, "mean_absolute_difference_in_changes_between_members_as_percent_of_their_mean_size": null}, "HISS against HSE06": {"on_each_member's_sign": {"agree": 2, "disagree": 0}, "on_each_pair's_order": {"agree": 0, "disagree": 0, "too_close_to_tell": 1}, "mean_difference": -1.45, "mean_absolute_difference_as_percent_of_the_mean_size": 28.4, "mean_absolute_difference_in_changes_between_members_as_percent_of_their_mean_size": null}, "HSE06, relaxed against HSE06": {"on_each_member's_sign": {"agree": 2, "disagree": 0}, "on_each_pair's_order": {"agree": 0, "disagree": 0, "too_close_to_tell": 1}, "mean_difference": -0.05, "mean_absolute_difference_as_percent_of_the_mean_size": 1.0, "mean_absolute_difference_in_changes_between_members_as_percent_of_their_mean_size": null}}}, {"quantity": "the mean over sites of the barrier of the lowest hop found at charge −1 (H moves among the metals), in eV", "methods_and_checks": ["Plane-wave PAW DFT, in periodic amorphous cells of about 72 metal atoms that a learned potential quenched and r²SCAN relaxed. r²SCAN found the structures, and the hybrids are single points there. DD-PBE0 has 1/ε∞ of exact exchange, and HISS is a double range-separated hybrid. \"HSE06, relaxed\" is no single point, but has each structure converged again in HSE06. At each charge DFT relaxed starting structures about the site, and for a full shell that stayed there a learned potential proposed more. The lowest form at the site was taken, which needn't be the lowest in the cell. Where hops were searched, it then settled, step by step, into any lower minimum that it reaches with its electrons kept, either over less than 0.2 eV or, if that minimum is no hop away, by a way no higher than its lowest hop. Values are for the settled form unless they say otherwise. H was searched throughout one sphere, of radius 3.5 Å about an O, so its forms lie at different places. At +1 it's a hydroxyl. At −1 it was searched as H⁻ on metal, and separately as a hydroxyl beside two electrons that metals trap within 4.2 Å of the H, and a level takes the lower of those in each method unless it says otherwise. That second search mostly began by drawing two metals together as the O between them made way. It had no learned potential, hops or settling, so how fast its form arises is unknown, and charge 0 wasn't started from it. A hop moves an O or H by over 1.5 Å to another site, or changes what an H is bonded to. It keeps any trapped electrons at every minimum and saddle on its way, and in r²SCAN has a barrier back of at least 0.15 eV. Its barrier is r²SCAN's highest saddle over the start, with no zero-point energy or correction for images. Where it has several, those within 0.1 eV of that one were tested too, and some lower ones, as where its prefactor is large. Its rate adds the waiting time over any of them that lengthens the wait by a quarter or more in some method. An untested one may still be the slowest. A rate is along that one way, and counts no time in any minimum but the start. A hop's end may fall further. A single hop may be undone, so these aren't the activation energies of diffusion. A hop is a site's lowest of its sort in r²SCAN, even where the defect would sooner ionise. A site has no value where none of that sort was converged, and may have none where its search suggests a lower one, so those that have one needn't be typical. Nor has it one in a method in which the hop is shallow, with a filled level at its start or a counted saddle over the conduction edge or within 0.3 eV of it. Two sites of a cell that give the same values, as where they lead to one form, count once. The methods share their sites, so they can agree on a difference that is only the sites' scatter, and the margin is only about one standard error of a difference. Against the RPA at the same structures, 36 barriers of defects with H were on average 12% lower in r²SCAN, and 7 to 8% in HSE06 and DD-PBE0, while HISS's scattered by 12%. For 24 of bare vacancies, the root mean square difference was 5% in HSE06 and DD-PBE0, 10% in r²SCAN and 14% in HISS. Converged again in cells eight times as large, in r²SCAN at the lower cutoff, 61 barriers moved by 0.10 eV (root mean square; 12% of their mean), and most where the defect rearranges the film widely. Nine more had saddles whose filled level lay over r²SCAN's conduction edge or within 0.3 eV of it, and at least four of those ionised. Even with their electrons kept at the defect, the nine fell by 25% on average (17% in HSE06 at those structures), and two by over 75%. We found no measurement of single hops in a film, or of H⁻'s, so only H⁺'s long-range diffusion was tested. For H⁺ in crystalline In₂O₃, HSE06's diffusivity at 450 °C was 6 times the measured one, within our bar of 30 times, but its activation energy was 44% (0.21 eV) too high, which misses our bar of 25%. In amorphous InGaZnO₄, HSE06's diffusivity (a geometric mean of eight cells) was off from four measured ones by a factor of 12 (from the logarithms' root mean square), within the bar of 30, being about 12 times too low at 100 °C and 19 times too high at 400. Its activation energy was 54% (0.44 eV) over the slope through those four, which misses the bar of 25%, and the other methods' were 46 to 68% over. The search was widened after the first comparison, in which HSE06 had a factor of 14 and 61%. The four are from one study, by way of a later paper's figure, of films rich in H whose ratio we took to be 1:1:1, and don't lie on one line: deuterium's slope up to 200 °C is 0.89 eV, and H's from 300 °C is 1.29. In crystalline ZnO, where we set no bar as measured slopes disagree, HSE06's diffusivity at 300 °C was about 85 times two measured ones, which traps may lower. Models of films' anneals and transistors' drift that were built on like calculations have missed their tests against measurements."], "members": [{"member": "In:Ga:Zn = 2:1:1, cooled at 10 K/ps", "note": "Over 28 of 32 sites, with a standard error of about 0.06. In r²SCAN the defect would probably ionise first at 5 of them.", "r²SCAN": 0.77, "HSE06": 0.79, "DD-PBE0": 0.79, "HISS": 0.86, "HSE06, relaxed": 0.79}, {"member": "In:Ga:Zn = 1:2:1, cooled at 10 K/ps", "note": "Over 27 of 32 sites, with a standard error of about 0.09. In r²SCAN the defect would probably ionise first at 2 of them.", "r²SCAN": 0.84, "HSE06": 0.86, "DD-PBE0": 0.88, "HISS": 0.94, "HSE06, relaxed": 0.86}], "agreement": {"margin": 0.12, "all methods": {"on_each_member's_sign": {"agree": 2, "disagree": 0}, "on_each_pair's_order": {"agree": 0, "disagree": 0, "too_close_to_tell": 1}}, "HSE06 against r²SCAN": {"on_each_member's_sign": {"agree": 2, "disagree": 0}, "on_each_pair's_order": {"agree": 0, "disagree": 0, "too_close_to_tell": 1}, "mean_difference": 0.02, "mean_absolute_difference_as_percent_of_the_mean_size": 2.5, "mean_absolute_difference_in_changes_between_members_as_percent_of_their_mean_size": null}, "DD-PBE0 against r²SCAN": {"on_each_member's_sign": {"agree": 2, "disagree": 0}, "on_each_pair's_order": {"agree": 0, "disagree": 0, "too_close_to_tell": 1}, "mean_difference": 0.03, "mean_absolute_difference_as_percent_of_the_mean_size": 3.7, "mean_absolute_difference_in_changes_between_members_as_percent_of_their_mean_size": null}, "HISS against r²SCAN": {"on_each_member's_sign": {"agree": 2, "disagree": 0}, "on_each_pair's_order": {"agree": 0, "disagree": 0, "too_close_to_tell": 1}, "mean_difference": 0.095, "mean_absolute_difference_as_percent_of_the_mean_size": 11.8, "mean_absolute_difference_in_changes_between_members_as_percent_of_their_mean_size": null}, "HSE06, relaxed against r²SCAN": {"on_each_member's_sign": {"agree": 2, "disagree": 0}, "on_each_pair's_order": {"agree": 0, "disagree": 0, "too_close_to_tell": 1}, "mean_difference": 0.02, "mean_absolute_difference_as_percent_of_the_mean_size": 2.5, "mean_absolute_difference_in_changes_between_members_as_percent_of_their_mean_size": null}}}, {"quantity": "the mean over sites of log10 of the rate per second of the lowest hop found at charge −1 (H moves among the metals), at 400 °C", "methods_and_checks": ["Plane-wave PAW DFT, in periodic amorphous cells of about 72 metal atoms that a learned potential quenched and r²SCAN relaxed. r²SCAN found the structures, and the hybrids are single points there. DD-PBE0 has 1/ε∞ of exact exchange, and HISS is a double range-separated hybrid. \"HSE06, relaxed\" is no single point, but has each structure converged again in HSE06. At each charge DFT relaxed starting structures about the site, and for a full shell that stayed there a learned potential proposed more. The lowest form at the site was taken, which needn't be the lowest in the cell. Where hops were searched, it then settled, step by step, into any lower minimum that it reaches with its electrons kept, either over less than 0.2 eV or, if that minimum is no hop away, by a way no higher than its lowest hop. Values are for the settled form unless they say otherwise. H was searched throughout one sphere, of radius 3.5 Å about an O, so its forms lie at different places. At +1 it's a hydroxyl. At −1 it was searched as H⁻ on metal, and separately as a hydroxyl beside two electrons that metals trap within 4.2 Å of the H, and a level takes the lower of those in each method unless it says otherwise. That second search mostly began by drawing two metals together as the O between them made way. It had no learned potential, hops or settling, so how fast its form arises is unknown, and charge 0 wasn't started from it. A hop moves an O or H by over 1.5 Å to another site, or changes what an H is bonded to. It keeps any trapped electrons at every minimum and saddle on its way, and in r²SCAN has a barrier back of at least 0.15 eV. Its barrier is r²SCAN's highest saddle over the start, with no zero-point energy or correction for images. Where it has several, those within 0.1 eV of that one were tested too, and some lower ones, as where its prefactor is large. Its rate adds the waiting time over any of them that lengthens the wait by a quarter or more in some method. An untested one may still be the slowest. A rate is along that one way, and counts no time in any minimum but the start. A hop's end may fall further. A single hop may be undone, so these aren't the activation energies of diffusion. A hop is a site's lowest of its sort in r²SCAN, even where the defect would sooner ionise. A site has no value where none of that sort was converged, and may have none where its search suggests a lower one, so those that have one needn't be typical. Nor has it one in a method in which the hop is shallow, with a filled level at its start or a counted saddle over the conduction edge or within 0.3 eV of it. Rates are from harmonic transition-state theory with quantum modes and no thermal expansion, times Skodje and Truhlar's tunnelling factor for a parabolic barrier. A prefactor is one saddle's rate divided by exp(−barrier/kT), so it includes the zero-point energy, which the barrier leaves out. Every method's rate has r²SCAN's prefactor, in which any other mode within 15 cm⁻¹ of zero counts as 15. Two sites of a cell that give the same values, as where they lead to one form, count once. The methods share their sites, so they can agree on a difference that is only the sites' scatter, and the margin is only about one standard error of a difference. Against the RPA at the same structures, 36 barriers of defects with H were on average 12% lower in r²SCAN, and 7 to 8% in HSE06 and DD-PBE0, while HISS's scattered by 12%. For 24 of bare vacancies, the root mean square difference was 5% in HSE06 and DD-PBE0, 10% in r²SCAN and 14% in HISS. Converged again in cells eight times as large, in r²SCAN at the lower cutoff, 61 barriers moved by 0.10 eV (root mean square; 12% of their mean), and most where the defect rearranges the film widely. Nine more had saddles whose filled level lay over r²SCAN's conduction edge or within 0.3 eV of it, and at least four of those ionised. Even with their electrons kept at the defect, the nine fell by 25% on average (17% in HSE06 at those structures), and two by over 75%. We found no measurement of single hops in a film, or of H⁻'s, so only H⁺'s long-range diffusion was tested. For H⁺ in crystalline In₂O₃, HSE06's diffusivity at 450 °C was 6 times the measured one, within our bar of 30 times, but its activation energy was 44% (0.21 eV) too high, which misses our bar of 25%. In amorphous InGaZnO₄, HSE06's diffusivity (a geometric mean of eight cells) was off from four measured ones by a factor of 12 (from the logarithms' root mean square), within the bar of 30, being about 12 times too low at 100 °C and 19 times too high at 400. Its activation energy was 54% (0.44 eV) over the slope through those four, which misses the bar of 25%, and the other methods' were 46 to 68% over. The search was widened after the first comparison, in which HSE06 had a factor of 14 and 61%. The four are from one study, by way of a later paper's figure, of films rich in H whose ratio we took to be 1:1:1, and don't lie on one line: deuterium's slope up to 200 °C is 0.89 eV, and H's from 300 °C is 1.29. In crystalline ZnO, where we set no bar as measured slopes disagree, HSE06's diffusivity at 300 °C was about 85 times two measured ones, which traps may lower. Models of films' anneals and transistors' drift that were built on like calculations have missed their tests against measurements."], "members": [{"member": "In:Ga:Zn = 2:1:1, cooled at 10 K/ps", "note": "Over 28 of 32 sites, with a standard error of about 0.42. In r²SCAN the defect would probably ionise first at 5 of them.", "r²SCAN": 7.4, "HSE06": 7.3, "DD-PBE0": 7.3, "HISS": 6.7, "HSE06, relaxed": 7.3}, {"member": "In:Ga:Zn = 1:2:1, cooled at 10 K/ps", "note": "Over 28 of 32 sites, with a standard error of about 0.60. In r²SCAN the defect would probably ionise first at 2 of them.", "r²SCAN": 6.9, "HSE06": 6.8, "DD-PBE0": 6.6, "HISS": 6.2, "HSE06, relaxed": 6.8}], "agreement": {"margin": 0.86, "all methods": {"on_each_member's_sign": {"agree": 2, "disagree": 0}, "on_each_pair's_order": {"agree": 0, "disagree": 0, "too_close_to_tell": 1}}, "HSE06 against r²SCAN": {"on_each_member's_sign": {"agree": 2, "disagree": 0}, "on_each_pair's_order": {"agree": 0, "disagree": 0, "too_close_to_tell": 1}, "mean_difference": -0.1, "mean_absolute_difference_as_percent_of_the_mean_size": 1.4, "mean_absolute_difference_in_changes_between_members_as_percent_of_their_mean_size": null}, "DD-PBE0 against r²SCAN": {"on_each_member's_sign": {"agree": 2, "disagree": 0}, "on_each_pair's_order": {"agree": 0, "disagree": 0, "too_close_to_tell": 1}, "mean_difference": -0.2, "mean_absolute_difference_as_percent_of_the_mean_size": 2.8, "mean_absolute_difference_in_changes_between_members_as_percent_of_their_mean_size": null}, "HISS against r²SCAN": {"on_each_member's_sign": {"agree": 2, "disagree": 0}, "on_each_pair's_order": {"agree": 0, "disagree": 0, "too_close_to_tell": 1}, "mean_difference": -0.7, "mean_absolute_difference_as_percent_of_the_mean_size": 9.8, "mean_absolute_difference_in_changes_between_members_as_percent_of_their_mean_size": null}, "HSE06, relaxed against r²SCAN": {"on_each_member's_sign": {"agree": 2, "disagree": 0}, "on_each_pair's_order": {"agree": 0, "disagree": 0, "too_close_to_tell": 1}, "mean_difference": -0.1, "mean_absolute_difference_as_percent_of_the_mean_size": 1.4, "mean_absolute_difference_in_changes_between_members_as_percent_of_their_mean_size": null}}}]}